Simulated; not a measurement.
{"material": "La in hcp Co at 500 K", "family": "solutes at the grain boundaries of liners, plugs and other chip metals", "design": {"metal": "hcp Co", "solute": "La", "kelvin": 500}, "subject": "A solute's segregation to high-angle grain boundaries of a metal", "method": "The DFT code: r²SCAN with PAW at 420 eV and Gaussian smearing of 0.2 eV, extrapolated to none, with spin where the host is Co, and a starting spin on solutes that may keep one. One solute lies in a crystal of 96 to 128 atoms, or at one of three high-angle boundaries in a periodic bicrystal of 80 to 112. The learned potential PET-OMat (or PET-MAD, for Ti, and for O and F in Co, Mo and W) picks up to four sites at each, and DFT relaxes them. The boundaries' widths, the harmonic vibrations and the thermal expansion come from such a potential. White and Coghlan's isotherm combines the sites. Each energy is corrected, from DFT's stress, for the strain that the cell would release if the grain could swell or the boundary widen. The boundary's stiffness is the potential's.", "check_against_measurements": {"summary": "No usable free energy of one solute was found measured in any of these metals, so the checks are on others. On fourteen pairs in Cu, Ni, Al, Pt and Nb, the change between two solutes was 0.28 eV off, against 0.46 for predicting no change, and on ten in Fe it was 0.55 against 0.35, mostly since P and S were 1.1 and 0.7 eV too strong, with nearly every large change in the right direction. The measured values were about 0.6 of ours, so the error grows with the strength. Four pairs in hcp metals were checked, which is too few for a verdict. Ca and Y in Mg (−0.37 and −0.25 eV) were near the −0.32 and −0.27 that we derived from single boundaries' profiles (Mouhib 2024, whose own value from the peak is about −0.16, and Robson 2016). Co and Cr in Zr were too strong by 1.2 and 0.5 eV, against tracer diffusion's −0.07 and 0 (Corvalán Moya 2007), and the cause is unchecked. In an as-grown Ru film, which needn't be at equilibrium, one impurity that segregates in our calculation wasn't enriched at the boundaries (Wang and co-workers). Nothing checks the deepest site or the added volume, and the clean boundaries' energies, which the reports print, failed a check against hot metals, by threefold in W and Mo.", "properties": {"free energy of segregation to the boundaries": {"bar": "unchecked", "least_change_taken_as_resolved": "0.7 eV"}}, "failed": {"a clean boundary's energy": "an error in a change of 0.60 in the logarithm, against a bar of 0.30 and 0.50 for predicting no change"}}, "limits": "Three ordered boundaries stand for a polycrystal's. The sites fill independently, so solutes neither attract nor repel one another, beyond their own images 5 to 10 Å away. Whether the solute would dissolve or precipitate isn't tested. A site is set aside if the boundary rebuilds around it and stays so without the solute. In the small cell one grain can slide about 1 Å towards a solute. Such sites are kept, and their number is rough. A solute with no preference comes out near −0.05 eV, since the sites that are counted can make several monolayers. The boundaries in Ti, hcp Co and Au include twins or other boundaries of low energy, since some that are more general rebuild in the potential. r²SCAN in the DFT code gives hcp Co a fault of −75 mJ/m², against a measured 27 (Korner 1983), and magnetises Pd, which is held nonmagnetic here. The causes are unchecked. A solute with spin starts from one state in each cell, and no lower one is sought. In test cells of non-magnetic metals, of which only Cu's had a grain boundary, other starts lowered none by more than 0.13 eV, except Co in Au (0.7 eV). At the twist boundaries of Ti and hcp Co, the k-mesh lacks some of the cell's symmetry along its long axis, which the DFT code may warn of. The effect wasn't measured.", "values": [{"property": "volume that one dissolved atom adds", "value": 15.707, "unit": "Å³"}, {"property": "free energy of segregation to the boundaries", "value": -1.021, "unit": "eV"}, {"property": "segregation energy at the deepest site that was calculated", "value": -0.909, "unit": "eV"}], "free_energy_of_segregation_eV_by_kelvin": {"400": -0.998, "500": -1.021, "600": -1.043, "700": -1.067, "800": -1.09, "900": -1.114}, "report": "Co is hcp here, with a = 2.471 Å, c = 4.017 Å and a bulk modulus of 233 GPa, and is ferromagnetic, with 1.88 µB an atom.\nIn the grain, La (in place of one Co, 12 neighbours at 2.61–2.64 Å and the next at 3.46, -0.2 µB) changes the volume by +15.71 Å³, or +148% of one Co atom's. The learned potential PET-OMat relaxed that cell, and r²SCAN relaxed it further.\nThe energy to move one La from the grain to each site, without vibrations, so that a negative one attracts it. The learned potential PET-OMat picked and first relaxed these sites, and r²SCAN in the DFT code relaxed them further wherever its forces asked for that. A site's number names a place in that clean boundary, and is the same for every solute in this metal. Its count can take in other sites that are nearly alike.\n  (11-22) twin, clean 0.46 J/m² at 0 K:\n    -0.91 eV, counted as 19.8 sites/nm² (in place of one Co, with the grains slid, 16 neighbours at 2.49–3.33 Å and the next at 3.73, -0.2 µB)\n    -0.77 eV, counted as 19.8 sites/nm² (in place of one Co, 0.2 Å from site 1, with like sites only 2.31 Å apart, 11 neighbours at 2.42–2.79 Å and the next at 3.14, -0.2 µB)\n    -0.70 eV, counted as 9.9 sites/nm² (in place of one Co, 0.1 Å from site 3, with like sites only 2.48 Å apart, 12 neighbours at 2.62–2.78 Å and the next at 3.34, -0.2 µB)\n    Sites set aside, since the metal stayed rebuilt in the potential once the solute was gone: 2.\n  (10-13) twin, clean 0.31 J/m² at 0 K:\n    -0.89 eV, counted as 5.3 sites/nm² (in place of one Co, 0.1 Å from site 4, with like sites only 2.47 Å apart, 12 neighbours at 2.57–2.79 Å and the next at 3.39, -0.2 µB)\n    -0.34 eV, counted as 5.3 sites/nm² (in place of one Co, 0.2 Å from site 1, with like sites only 2.33 Å apart, 11 neighbours at 2.47–2.78 Å and the next at 3.29)\n    -0.31 eV, counted as 5.3 sites/nm² (in place of one Co, 0.2 Å from site 1, with like sites only 2.33 Å apart, 11 neighbours at 2.46–2.76 Å and the next at 3.29)\n  Σ7(0001) twist, clean 0.39 J/m² at 0 K:\n    -0.68 eV, counted as 16.2 sites/nm² (in place of one Co, 0.4 Å from site 1, with like sites only 2.26 Å apart, 10 neighbours at 2.41–2.76 Å and the next at 3.16, -0.2 µB)\n    Sites set aside, since the metal stayed rebuilt in the potential once the solute was gone: 1.\nTo the three boundaries together, at 500 K and a quarter of a monolayer, the free energy of segregation is -1.02 eV. It would be -0.85 without the vibrations and thermal expansion, which are the learned potential's, on the structures that it relaxed.", "cells": [{"cell": "clean grain", "dft_version": "0.2.0", "k_mesh": [7, 7, 5], "energy_eV": -492626.2541884353, "stress_GPa": [[-0.0817, 0.0, -0.0], [0.0, -0.0817, -0.0], [-0.0, -0.0, -0.3744]], "total_site_moment_bohr_magnetons": 180.86, "start_made_by": "the ideal lattice", "start_angstrom": {"symbols": ["Co", "Co", "Co", "Co", "Co", "Co", "Co", "Co", "Co", "Co", "Co", "Co", "Co", "Co", "Co", "Co", "Co", "Co", "Co", "Co", "Co", "Co", "Co", "Co", "Co", "Co", "Co", "Co", "Co", "Co", "Co", "Co", "Co", "Co", "Co", "Co", "Co", "Co", "Co", "Co", "Co", "Co", "Co", "Co", "Co", "Co", "Co", "Co", "Co", "Co", "Co", "Co", "Co", "Co", "Co", "Co", "Co", "Co", "Co", "Co", "Co", "Co", "Co", "Co", "Co", "Co", "Co", "Co", "Co", "Co", "Co", "Co", "Co", "Co", "Co", "Co", "Co", "Co", "Co", "Co", "Co", "Co", "Co", "Co", "Co", "Co", "Co", "Co", "Co", "Co", "Co", "Co", "Co", "Co", "Co", "Co"], "cell": [[9.8848, 0.0, 0.0], [-4.9424, 8.560488, 0.0], [0.0, 0.0, 12.0507]], "positions": [[0.0, 0.0, 0.0], [0.0, 1.426748, 2.00845], [0.0, 0.0, 4.0169], [0.0, 1.426748, 6.02535], [0.0, 0.0, 8.0338], [0.0, 1.426748, 10.04225], [-1.2356, 2.140122, 0.0], [-1.2356, 3.56687, 2.00845], [-1.2356, 2.140122, 4.0169], [-1.2356, 3.56687, 6.02535], [-1.2356, 2.140122, 8.0338], [-1.2356, 3.56687, 10.04225], [-2.4712, 4.280244, 0.0], [-2.4712, 5.706992, 2.00845], [-2.4712, 4.280244, 4.0169], [-2.4712, 5.706992, 6.02535], [-2.4712, 4.280244, 8.0338], [-2.4712, 5.706992, 10.04225], [-3.7068, 6.420366, 0.0], [-3.7068, 7.847114, 2.00845], [-3.7068, 6.420366, 4.0169], [-3.7068, 7.847114, 6.02535], [-3.7068, 6.420366, 8.0338], [-3.7068, 7.847114, 10.04225], [2.4712, 0.0, 0.0], [2.4712, 1.426748, 2.00845], [2.4712, 0.0, 4.0169], [2.4712, 1.426748, 6.02535], [2.4712, 0.0, 8.0338], [2.4712, 1.426748, 10.04225], [1.2356, 2.140122, 0.0], [1.2356, 3.56687, 2.00845], [1.2356, 2.140122, 4.0169], [1.2356, 3.56687, 6.02535], [1.2356, 2.140122, 8.0338], [1.2356, 3.56687, 10.04225], [0.0, 4.280244, 0.0], [0.0, 5.706992, 2.00845], [0.0, 4.280244, 4.0169], [0.0, 5.706992, 6.02535], [0.0, 4.280244, 8.0338], [0.0, 5.706992, 10.04225], [-1.2356, 6.420366, 0.0], [-1.2356, 7.847114, 2.00845], [-1.2356, 6.420366, 4.0169], [-1.2356, 7.847114, 6.02535], [-1.2356, 6.420366, 8.0338], [-1.2356, 7.847114, 10.04225], [4.9424, 0.0, 0.0], [4.9424, 1.426748, 2.00845], [4.9424, 0.0, 4.0169], [4.9424, 1.426748, 6.02535], [4.9424, 0.0, 8.0338], [4.9424, 1.426748, 10.04225], [3.7068, 2.140122, 0.0], [3.7068, 3.56687, 2.00845], [3.7068, 2.140122, 4.0169], [3.7068, 3.56687, 6.02535], [3.7068, 2.140122, 8.0338], [3.7068, 3.56687, 10.04225], [2.4712, 4.280244, 0.0], [2.4712, 5.706992, 2.00845], [2.4712, 4.280244, 4.0169], [2.4712, 5.706992, 6.02535], [2.4712, 4.280244, 8.0338], [2.4712, 5.706992, 10.04225], [1.2356, 6.420366, 0.0], [1.2356, 7.847114, 2.00845], [1.2356, 6.420366, 4.0169], [1.2356, 7.847114, 6.02535], [1.2356, 6.420366, 8.0338], [1.2356, 7.847114, 10.04225], [7.4136, 0.0, 0.0], [7.4136, 1.426748, 2.00845], [7.4136, 0.0, 4.0169], [7.4136, 1.426748, 6.02535], [7.4136, 0.0, 8.0338], [7.4136, 1.426748, 10.04225], [6.178, 2.140122, 0.0], [6.178, 3.56687, 2.00845], [6.178, 2.140122, 4.0169], [6.178, 3.56687, 6.02535], [6.178, 2.140122, 8.0338], [6.178, 3.56687, 10.04225], [4.9424, 4.280244, 0.0], [4.9424, 5.706992, 2.00845], [4.9424, 4.280244, 4.0169], [4.9424, 5.706992, 6.02535], [4.9424, 4.280244, 8.0338], [4.9424, 5.706992, 10.04225], [3.7068, 6.420366, 0.0], [3.7068, 7.847114, 2.00845], [3.7068, 6.420366, 4.0169], [3.7068, 7.847114, 6.02535], [3.7068, 6.420366, 8.0338], [3.7068, 7.847114, 10.04225]]}, "relaxed_by_dft_angstrom": {"symbols": ["Co", "Co", "Co", "Co", "Co", "Co", "Co", "Co", "Co", "Co", "Co", "Co", "Co", "Co", "Co", "Co", "Co", "Co", "Co", "Co", "Co", "Co", "Co", "Co", "Co", "Co", "Co", "Co", "Co", "Co", "Co", "Co", "Co", "Co", "Co", "Co", "Co", "Co", "Co", "Co", "Co", "Co", "Co", "Co", "Co", "Co", "Co", "Co", "Co", "Co", "Co", "Co", "Co", "Co", "Co", "Co", "Co", "Co", "Co", "Co", "Co", "Co", "Co", "Co", "Co", "Co", "Co", "Co", "Co", "Co", "Co", "Co", "Co", "Co", "Co", "Co", "Co", "Co", "Co", "Co", "Co", "Co", "Co", "Co", "Co", "Co", "Co", "Co", "Co", "Co", "Co", "Co", "Co", "Co", "Co", "Co"], "cell": [[9.8848, 0.0, 0.0], [-4.9424, 8.560488, 0.0], [0.0, 0.0, 12.0507]], "positions": [[-0.0, 0.0, -0.0], [-0.0, 1.426748, 2.00845], [-0.0, 0.0, 4.0169], [-0.0, 1.426748, 6.02535], [-0.0, 0.0, 8.0338], [-0.0, 1.426748, 10.04225], [-1.2356, 2.140122, -0.0], [-1.2356, 3.56687, 2.00845], [-1.2356, 2.140122, 4.0169], [-1.2356, 3.56687, 6.02535], [-1.2356, 2.140122, 8.0338], [-1.2356, 3.56687, 10.04225], [-2.4712, 4.280244, -0.0], [-2.4712, 5.706992, 2.00845], [-2.4712, 4.280244, 4.0169], [-2.4712, 5.706992, 6.02535], [-2.4712, 4.280244, 8.0338], [-2.4712, 5.706992, 10.04225], [-3.7068, 6.420366, -0.0], [-3.7068, 7.847114, 2.00845], [-3.7068, 6.420366, 4.0169], [-3.7068, 7.847114, 6.02535], [-3.7068, 6.420366, 8.0338], [-3.7068, 7.847114, 10.04225], [2.4712, 0.0, -0.0], [2.4712, 1.426748, 2.00845], [2.4712, 0.0, 4.0169], [2.4712, 1.426748, 6.02535], [2.4712, 0.0, 8.0338], [2.4712, 1.426748, 10.04225], [1.2356, 2.140122, -0.0], [1.2356, 3.56687, 2.00845], [1.2356, 2.140122, 4.0169], [1.2356, 3.56687, 6.02535], [1.2356, 2.140122, 8.0338], [1.2356, 3.56687, 10.04225], [-0.0, 4.280244, -0.0], [-0.0, 5.706992, 2.00845], [-0.0, 4.280244, 4.0169], [-0.0, 5.706992, 6.02535], [-0.0, 4.280244, 8.0338], [-0.0, 5.706992, 10.04225], [-1.2356, 6.420366, -0.0], [-1.2356, 7.847114, 2.00845], [-1.2356, 6.420366, 4.0169], [-1.2356, 7.847114, 6.02535], [-1.2356, 6.420366, 8.0338], [-1.2356, 7.847114, 10.04225], [4.9424, 0.0, -0.0], [4.9424, 1.426748, 2.00845], [4.9424, 0.0, 4.0169], [4.9424, 1.426748, 6.02535], [4.9424, 0.0, 8.0338], [4.9424, 1.426748, 10.04225], [3.7068, 2.140122, -0.0], [3.7068, 3.56687, 2.00845], [3.7068, 2.140122, 4.0169], [3.7068, 3.56687, 6.02535], [3.7068, 2.140122, 8.0338], [3.7068, 3.56687, 10.04225], [2.4712, 4.280244, -0.0], [2.4712, 5.706992, 2.00845], [2.4712, 4.280244, 4.0169], [2.4712, 5.706992, 6.02535], [2.4712, 4.280244, 8.0338], [2.4712, 5.706992, 10.04225], [1.2356, 6.420366, -0.0], [1.2356, 7.847114, 2.00845], [1.2356, 6.420366, 4.0169], [1.2356, 7.847114, 6.02535], [1.2356, 6.420366, 8.0338], [1.2356, 7.847114, 10.04225], [7.4136, 0.0, -0.0], [7.4136, 1.426748, 2.00845], [7.4136, 0.0, 4.0169], [7.4136, 1.426748, 6.02535], [7.4136, 0.0, 8.0338], [7.4136, 1.426748, 10.04225], [6.178, 2.140122, -0.0], [6.178, 3.56687, 2.00845], [6.178, 2.140122, 4.0169], [6.178, 3.56687, 6.02535], [6.178, 2.140122, 8.0338], [6.178, 3.56687, 10.04225], [4.9424, 4.280244, -0.0], [4.9424, 5.706992, 2.00845], [4.9424, 4.280244, 4.0169], [4.9424, 5.706992, 6.02535], [4.9424, 4.280244, 8.0338], [4.9424, 5.706992, 10.04225], [3.7068, 6.420366, -0.0], [3.7068, 7.847114, 2.00845], [3.7068, 6.420366, 4.0169], [3.7068, 7.847114, 6.02535], [3.7068, 6.420366, 8.0338], [3.7068, 7.847114, 10.04225]]}}, {"cell": "grain with one La", "site": "in place of one Co, 12 neighbours at 2.61–2.64 Å and the next at 3.46, -0.2 µB", "energy_from_the_grain_eV": 0.0, "dft_version": "0.2.0", "k_mesh": [7, 7, 5], "energy_eV": -493756.12777008524, "stress_GPa": [[-3.6847, -0.0, -0.0], [-0.0, -3.6847, -0.0], [-0.0, -0.0, -3.9171]], "total_site_moment_bohr_magnetons": 177.31, "start_made_by": "relaxation in the learned potential PET-OMat", "start_angstrom": {"symbols": ["La", "Co", "Co", "Co", "Co", "Co", "Co", "Co", "Co", "Co", "Co", "Co", "Co", "Co", "Co", "Co", "Co", "Co", "Co", "Co", "Co", "Co", "Co", "Co", "Co", "Co", "Co", "Co", "Co", "Co", "Co", "Co", "Co", "Co", "Co", "Co", "Co", "Co", "Co", "Co", "Co", "Co", "Co", "Co", "Co", "Co", "Co", "Co", "Co", "Co", "Co", "Co", "Co", "Co", "Co", "Co", "Co", "Co", "Co", "Co", "Co", "Co", "Co", "Co", "Co", "Co", "Co", "Co", "Co", "Co", "Co", "Co", "Co", "Co", "Co", "Co", "Co", "Co", "Co", "Co", "Co", "Co", "Co", "Co", "Co", "Co", "Co", "Co", "Co", "Co", "Co", "Co", "Co", "Co", "Co", "Co"], "cell": [[9.8848, 0.0, 0.0], [-4.9424, 8.560488, 0.0], [0.0, 0.0, 12.0507]], "positions": [[0.000944, 0.003896, 0.004883], [0.000944, 1.511245, 2.161281], [0.000944, 0.003896, 4.047463], [0.000944, 1.435308, 6.030233], [0.000944, 0.003896, 8.013004], [0.000944, 1.511245, 9.899185], [-1.296456, 2.262113, 0.004883], [-1.236943, 3.585473, 2.034631], [-1.25373, 2.153929, 4.054796], [-1.233452, 3.579814, 6.030233], [-1.25373, 2.153929, 8.005671], [-1.236943, 3.585473, 10.025836], [-2.460846, 4.289573, 0.004883], [-2.458663, 5.701554, 2.034631], [-2.473085, 4.282507, 4.030752], [-2.461818, 5.707407, 6.030233], [-2.473085, 4.282507, 8.029714], [-2.458663, 5.701554, 10.025836], [-3.634482, 6.311694, 0.004883], [-3.636053, 7.81071, 2.161281], [-3.70681, 6.402788, 4.054796], [-3.701817, 7.848678, 6.030233], [-3.70681, 6.402788, 8.005671], [-3.636053, 7.81071, 9.899185], [2.605318, -0.001631, 0.004883], [2.457047, 1.421928, 2.000163], [2.490264, 0.015459, 4.054796], [2.481533, 1.436065, 6.030233], [2.490264, 0.015459, 8.005671], [2.457047, 1.421928, 10.060303], [1.298344, 2.262113, 0.004883], [1.238831, 3.585473, 2.034631], [1.255618, 2.153929, 4.054796], [1.23534, 3.579814, 6.030233], [1.255618, 2.153929, 8.005671], [1.238831, 3.585473, 10.025836], [0.000944, 4.295959, 0.004883], [0.000944, 5.710888, 2.019276], [0.000944, 4.286581, 4.028325], [0.000944, 5.710888, 6.030233], [0.000944, 4.286581, 8.032141], [0.000944, 5.710888, 10.04119], [-1.224421, 6.418353, 0.004883], [-1.220776, 7.845637, 2.034631], [-1.232542, 6.423042, 4.028325], [-1.227422, 7.845444, 6.030233], [-1.232542, 6.423042, 8.032141], [-1.220776, 7.845637, 10.025836], [4.943344, -0.00697, 0.004883], [4.943344, 1.428113, 2.014995], [4.943344, 0.007163, 4.030752], [4.943344, 1.433845, 6.030233], [4.943344, 0.007163, 8.029714], [4.943344, 1.428113, 10.045472], [3.719449, 2.150776, 0.004883], [3.705552, 3.572032, 2.014995], [3.710504, 2.145612, 4.013025], [3.710516, 3.569166, 6.030233], [3.710504, 2.145612, 8.047441], [3.705552, 3.572032, 10.045472], [2.462734, 4.289573, 0.004883], [2.460551, 5.701554, 2.034631], [2.474973, 4.282507, 4.030752], [2.463706, 5.707407, 6.030233], [2.474973, 4.282507, 8.029714], [2.460551, 5.701554, 10.025836], [1.226309, 6.418353, 0.004883], [1.222664, 7.845637, 2.034631], [1.23443, 6.423042, 4.028325], [1.22931, 7.845444, 6.030233], [1.23443, 6.423042, 8.032141], [1.222664, 7.845637, 10.025836], [7.281371, -0.001631, 0.004883], [7.429642, 1.421928, 2.000163], [7.396424, 0.015459, 4.054796], [7.405155, 1.436065, 6.030233], [7.396424, 0.015459, 8.005671], [7.429642, 1.421928, 10.060303], [6.167239, 2.150776, 0.004883], [6.181136, 3.572032, 2.014995], [6.176184, 2.145612, 4.013025], [6.176172, 3.569166, 6.030233], [6.176184, 2.145612, 8.047441], [6.181136, 3.572032, 10.045472], [4.943344, 4.270624, 0.004883], [4.943344, 5.728321, 2.000163], [4.943344, 4.280953, 4.013025], [4.943344, 5.700047, 6.030233], [4.943344, 4.280953, 8.047441], [4.943344, 5.728321, 10.060303], [3.636371, 6.311694, 0.004883], [3.637942, 7.81071, 2.161281], [3.708698, 6.402788, 4.054796], [3.703705, 7.848678, 6.030233], [3.708698, 6.402788, 8.005671], [3.637942, 7.81071, 9.899185]]}, "relaxed_by_dft_angstrom": {"symbols": ["La", "Co", "Co", "Co", "Co", "Co", "Co", "Co", "Co", "Co", "Co", "Co", "Co", "Co", "Co", "Co", "Co", "Co", "Co", "Co", "Co", "Co", "Co", "Co", "Co", "Co", "Co", "Co", "Co", "Co", "Co", "Co", "Co", "Co", "Co", "Co", "Co", "Co", "Co", "Co", "Co", "Co", "Co", "Co", "Co", "Co", "Co", "Co", "Co", "Co", "Co", "Co", "Co", "Co", "Co", "Co", "Co", "Co", "Co", "Co", "Co", "Co", "Co", "Co", "Co", "Co", "Co", "Co", "Co", "Co", "Co", "Co", "Co", "Co", "Co", "Co", "Co", "Co", "Co", "Co", "Co", "Co", "Co", "Co", "Co", "Co", "Co", "Co", "Co", "Co", "Co", "Co", "Co", "Co", "Co", "Co"], "cell": [[9.8848, 0.0, 0.0], [-4.9424, 8.560488, 0.0], [0.0, 0.0, 12.0507]], "positions": [[0.000944, 0.003896, 0.004883], [0.000944, 1.509965, 2.16964], [0.000944, 0.003896, 4.044013], [0.000944, 1.442081, 6.030233], [0.000944, 0.003896, 8.016453], [0.000944, 1.509965, 9.890826], [-1.292731, 2.270388, 0.004883], [-1.238638, 3.589311, 2.02876], [-1.256649, 2.154865, 4.053677], [-1.230865, 3.581057, 6.030233], [-1.256649, 2.154865, 8.006789], [-1.238638, 3.589311, 10.031707], [-2.464446, 4.287495, 0.004883], [-2.456187, 5.698167, 2.02876], [-2.47408, 4.281933, 4.034762], [-2.459448, 5.709026, 6.030233], [-2.47408, 4.281933, 8.025704], [-2.456187, 5.698167, 10.031707], [-3.625454, 6.310783, 0.004883], [-3.637163, 7.81135, 2.16964], [-3.707458, 6.399792, 4.053677], [-3.695952, 7.845292, 6.030233], [-3.707458, 6.399792, 8.006789], [-3.637163, 7.81135, 9.890826], [2.610621, -0.008994, 0.004883], [2.45288, 1.419522, 1.991456], [2.492534, 0.017519, 4.053677], [2.48142, 1.436, 6.030233], [2.492534, 0.017519, 8.006789], [2.45288, 1.419522, 10.06901], [1.294619, 2.270388, 0.004883], [1.240527, 3.589311, 2.02876], [1.258537, 2.154865, 4.053677], [1.232753, 3.581057, 6.030233], [1.258537, 2.154865, 8.006789], [1.240527, 3.589311, 10.031707], [0.000944, 4.314051, 0.004883], [0.000944, 5.710888, 2.037784], [0.000944, 4.282515, 4.035274], [0.000944, 5.710888, 6.030233], [0.000944, 4.282515, 8.025192], [0.000944, 5.710888, 10.022682], [-1.208753, 6.409307, 0.004883], [-1.216604, 7.845187, 2.02876], [-1.236064, 6.425075, 4.035274], [-1.227639, 7.842582, 6.030233], [-1.236064, 6.425075, 8.025192], [-1.216604, 7.845187, 10.031707], [4.943344, -0.002813, 0.004883], [4.943344, 1.430314, 2.016405], [4.943344, 0.008311, 4.034762], [4.943344, 1.431189, 6.030233], [4.943344, 0.008311, 8.025704], [4.943344, 1.430314, 10.044061], [3.724083, 2.153452, 0.004883], [3.707458, 3.570931, 2.016405], [3.713384, 2.147274, 4.007892], [3.708216, 3.570494, 6.030233], [3.713384, 2.147274, 8.052575], [3.707458, 3.570931, 10.044061], [2.466334, 4.287495, 0.004883], [2.458075, 5.698167, 2.02876], [2.475968, 4.281933, 4.034762], [2.461336, 5.709026, 6.030233], [2.475968, 4.281933, 8.025704], [2.458075, 5.698167, 10.031707], [1.210641, 6.409307, 0.004883], [1.218492, 7.845187, 2.02876], [1.237952, 6.425075, 4.035274], [1.229527, 7.842582, 6.030233], [1.237952, 6.425075, 8.025192], [1.218492, 7.845187, 10.031707], [7.276067, -0.008994, 0.004883], [7.433808, 1.419522, 1.991456], [7.394154, 0.017519, 4.053677], [7.405268, 1.436, 6.030233], [7.394154, 0.017519, 8.006789], [7.433808, 1.419522, 10.06901], [6.162605, 2.153452, 0.004883], [6.17923, 3.570931, 2.016405], [6.173305, 2.147274, 4.007892], [6.178472, 3.570494, 6.030233], [6.173305, 2.147274, 8.052575], [6.17923, 3.570931, 10.044061], [4.943344, 4.265273, 0.004883], [4.943344, 5.733132, 1.991456], [4.943344, 4.277628, 4.007892], [4.943344, 5.700177, 6.030233], [4.943344, 4.277628, 8.052575], [4.943344, 5.733132, 10.06901], [3.627342, 6.310783, 0.004883], [3.639051, 7.81135, 2.16964], [3.709346, 6.399792, 4.053677], [3.69784, 7.845292, 6.030233], [3.709346, 6.399792, 8.006789], [3.639051, 7.81135, 9.890826]]}}, {"cell": "clean (11-22) twin boundary", "dft_version": "0.2.0", "k_mesh": [5, 5, 2], "energy_eV": -410519.5424346271, "stress_GPa": [[1.3604, -0.0, -0.0], [-0.0, 0.4799, -0.1752], [-0.0, -0.1752, 0.0908]], "total_site_moment_bohr_magnetons": 152.52, "start_made_by": "relaxation in the learned potential PET-OMat", "start_angstrom": {"symbols": ["Co", "Co", "Co", "Co", "Co", "Co", "Co", "Co", "Co", "Co", "Co", "Co", "Co", "Co", "Co", "Co", "Co", "Co", "Co", "Co", "Co", "Co", "Co", "Co", "Co", "Co", "Co", "Co", "Co", "Co", "Co", "Co", "Co", "Co", "Co", "Co", "Co", "Co", "Co", "Co", "Co", "Co", "Co", "Co", "Co", "Co", "Co", "Co", "Co", "Co", "Co", "Co", "Co", "Co", "Co", "Co", "Co", "Co", "Co", "Co", "Co", "Co", "Co", "Co", "Co", "Co", "Co", "Co", "Co", "Co", "Co", "Co", "Co", "Co", "Co", "Co", "Co", "Co", "Co", "Co"], "cell": [[4.280244, 4.716176, -0.0], [-4.280244, 4.716176, -0.0], [0.0, 0.786029, 21.322806]], "positions": [[0.723944, 2.575243, 16.57412], [1.429356, 4.933331, 16.57412], [-1.423323, 6.639956, 17.659697], [-0.703622, 8.998044, 17.659697], [-3.556902, 5.983425, 18.693677], [1.429957, 3.625337, 18.693677], [2.86173, 5.321001, 19.757704], [-0.70843, 7.679089, 19.757704], [0.722395, 4.665199, 20.803039], [-2.849339, 7.023287, 20.803039], [2.862517, 3.218918, 0.538792], [-0.709217, 5.577006, 0.538792], [0.721608, 2.563116, 1.584127], [-2.848552, 4.921204, 1.584127], [-1.41678, 6.616868, 2.648154], [3.570079, 4.25878, 2.648154], [0.716799, 1.244161, 3.682134], [1.4365, 3.602249, 3.682134], [-1.416178, 5.308874, 4.767712], [-0.710766, 7.666962, 4.767712], [3.580911, 5.60091, 15.579038], [-1.427612, 7.958998, 15.579038], [0.703545, 3.863299, 14.423604], [-2.830489, 6.221387, 14.423604], [-1.425213, 7.945922, 13.262714], [-0.701731, 5.587834, 13.262714], [0.724181, 2.568097, 12.275909], [1.429119, 4.926185, 12.275909], [-1.421159, 6.626844, 11.177672], [-0.705785, 8.984932, 11.177672], [0.718963, 1.257273, 10.164159], [1.434337, 3.615361, 10.164159], [-1.415941, 5.31602, 9.065922], [-0.711003, 7.674108, 9.065922], [0.714909, 4.65437, 8.079118], [1.438391, 2.296283, 8.079118], [2.843667, 4.020818, 6.918227], [-0.690367, 6.378906, 6.918227], [1.440789, 2.283207, 5.762793], [-3.567734, 4.641295, 5.762793], [0.723944, 7.291419, 16.57412], [-2.850888, 4.933331, 16.57412], [2.856921, 6.639956, 17.659697], [-0.703622, 4.281868, 17.659697], [0.723342, 5.983425, 18.693677], [1.429957, 8.341513, 18.693677], [-1.418514, 5.321001, 19.757704], [-0.70843, 2.962913, 19.757704], [0.722395, 9.381375, 20.803039], [1.430905, 7.023287, 20.803039], [-1.417727, 3.218918, 0.538792], [-0.709217, 0.86083, 0.538792], [0.721608, 7.279292, 1.584127], [1.431692, 4.921204, 1.584127], [-1.41678, 1.900692, 2.648154], [-0.710165, 4.25878, 2.648154], [0.716799, 5.960337, 3.682134], [-2.843743, 3.602249, 3.682134], [2.864065, 5.308874, 4.767712], [-0.710766, 2.950786, 4.767712], [-0.699333, 5.60091, 15.579038], [-1.427612, 3.242822, 15.579038], [0.703545, 8.579475, 14.423604], [1.449755, 6.221387, 14.423604], [-1.425213, 3.229747, 13.262714], [3.578513, 5.587834, 13.262714], [0.724181, 7.284273, 12.275909], [-2.851125, 4.926185, 12.275909], [2.859085, 6.626844, 11.177672], [-0.705785, 4.268756, 11.177672], [0.718963, 5.973449, 10.164159], [-2.845907, 3.615361, 10.164159], [2.864303, 5.31602, 9.065922], [-0.711003, 2.957932, 9.065922], [-3.565335, 4.65437, 8.079118], [1.438391, 7.012458, 8.079118], [-1.436577, 4.020818, 6.918227], [-0.690367, 1.66273, 6.918227], [1.440789, 6.999383, 5.762793], [0.71251, 4.641295, 5.762793]]}, "relaxed_by_dft_angstrom": {"symbols": ["Co", "Co", "Co", "Co", "Co", "Co", "Co", "Co", "Co", "Co", "Co", "Co", "Co", "Co", "Co", "Co", "Co", "Co", "Co", "Co", "Co", "Co", "Co", "Co", "Co", "Co", "Co", "Co", "Co", "Co", "Co", "Co", "Co", "Co", "Co", "Co", "Co", "Co", "Co", "Co", "Co", "Co", "Co", "Co", "Co", "Co", "Co", "Co", "Co", "Co", "Co", "Co", "Co", "Co", "Co", "Co", "Co", "Co", "Co", "Co", "Co", "Co", "Co", "Co", "Co", "Co", "Co", "Co", "Co", "Co", "Co", "Co", "Co", "Co", "Co", "Co", "Co", "Co", "Co", "Co"], "cell": [[4.280244, 4.716176, 0.0], [-4.280244, 4.716176, 0.0], [0.0, 0.786029, 21.322806]], "positions": [[0.732962, 2.529974, 16.562484], [1.420337, 4.888062, 16.562484], [-1.426936, 6.599823, 17.658093], [-0.700009, 8.957911, 17.658093], [-3.56011, 5.962594, 18.68955], [1.433165, 3.604506, 18.68955], [2.861705, 5.31477, 19.758347], [-0.708406, 7.672858, 19.758347], [0.724321, 4.660887, 20.80102], [-2.851266, 7.018975, 20.80102], [2.864443, 3.22323, 0.540811], [-0.711144, 5.581318, 0.540811], [0.721583, 2.569347, 1.583484], [-2.848528, 4.927435, 1.583484], [-1.419988, 6.637699, 2.652281], [3.573287, 4.279611, 2.652281], [0.713186, 1.284294, 3.683738], [1.440113, 3.642382, 3.683738], [-1.40716, 5.354143, 4.779347], [-0.719785, 7.712231, 4.779347], [3.563577, 5.572901, 15.574572], [-1.410278, 7.930989, 15.574572], [0.697778, 3.814383, 14.421093], [-2.824722, 6.172471, 14.421093], [-1.410593, 7.943969, 13.262418], [-0.716351, 5.585881, 13.262418], [0.733114, 2.537089, 12.284213], [1.420186, 4.895177, 12.284213], [-1.429402, 6.611504, 11.176826], [-0.697543, 8.969592, 11.176826], [0.71072, 1.272613, 10.165005], [1.442579, 3.630701, 10.165005], [-1.407008, 5.347028, 9.057618], [-0.719936, 7.705116, 9.057618], [0.729529, 4.656324, 8.079413], [1.423771, 2.298236, 8.079413], [2.8379, 4.069734, 6.920738], [-0.6846, 6.427822, 6.920738], [1.423455, 2.311216, 5.76726], [-3.5504, 4.669304, 5.76726], [0.732962, 7.24615, 16.562484], [-2.859907, 4.888062, 16.562484], [2.853308, 6.599823, 17.658093], [-0.700009, 4.241735, 17.658093], [0.720134, 5.962594, 18.68955], [1.433165, 8.320682, 18.68955], [-1.418539, 5.31477, 19.758347], [-0.708406, 2.956682, 19.758347], [0.724321, 9.377063, 20.80102], [1.428978, 7.018975, 20.80102], [-1.415801, 3.22323, 0.540811], [-0.711144, 0.865142, 0.540811], [0.721583, 7.285523, 1.583484], [1.431716, 4.927435, 1.583484], [-1.419988, 1.921523, 2.652281], [-0.706957, 4.279611, 2.652281], [0.713186, 6.00047, 3.683738], [-2.840131, 3.642382, 3.683738], [2.873084, 5.354143, 4.779347], [-0.719785, 2.996055, 4.779347], [-0.716667, 5.572901, 15.574572], [-1.410278, 3.214813, 15.574572], [0.697778, 8.530559, 14.421093], [1.455522, 6.172471, 14.421093], [-1.410593, 3.227793, 13.262418], [3.563893, 5.585881, 13.262418], [0.733114, 7.253265, 12.284213], [-2.860058, 4.895177, 12.284213], [2.850842, 6.611504, 11.176826], [-0.697543, 4.253416, 11.176826], [0.71072, 5.988789, 10.165005], [-2.837665, 3.630701, 10.165005], [2.873236, 5.347028, 9.057618], [-0.719936, 2.98894, 9.057618], [-3.550715, 4.656324, 8.079413], [1.423771, 7.014412, 8.079413], [-1.442344, 4.069734, 6.920738], [-0.6846, 1.711646, 6.920738], [1.423455, 7.027392, 5.76726], [0.729844, 4.669304, 5.76726]]}}, {"cell": "(11-22) twin boundary with one La", "site": "in place of one Co, with the grains slid, 16 neighbours at 2.49–3.33 Å and the next at 3.73, -0.2 µB", "energy_from_the_grain_eV": -0.909, "dft_version": "0.2.0", "k_mesh": [5, 5, 2], "energy_eV": -411650.112389132, "stress_GPa": [[-3.1135, -0.3278, 0.4938], [-0.3278, -5.4491, -0.1978], [0.4938, -0.1978, -6.3626]], "total_site_moment_bohr_magnetons": 149.44, "start_made_by": "relaxation in the learned potential PET-OMat", "start_angstrom": {"symbols": ["Co", "Co", "Co", "Co", "Co", "Co", "Co", "Co", "Co", "Co", "Co", "Co", "Co", "Co", "Co", "Co", "Co", "Co", "Co", "Co", "Co", "Co", "Co", "Co", "Co", "Co", "Co", "Co", "Co", "Co", "Co", "Co", "Co", "Co", "Co", "Co", "Co", "Co", "Co", "Co", "Co", "Co", "Co", "Co", "Co", "Co", "Co", "Co", "Co", "Co", "Co", "Co", "Co", "Co", "Co", "Co", "Co", "Co", "Co", "Co", "Co", "Co", "Co", "Co", "Co", "Co", "Co", "Co", "Co", "Co", "Co", "Co", "La", "Co", "Co", "Co", "Co", "Co", "Co", "Co"], "cell": [[4.280244, 4.716176, 0.0], [-4.280244, 4.716176, 0.0], [0.0, 0.786029, 21.322806]], "positions": [[0.724169, 2.45336, 16.613692], [1.410893, 4.816539, 16.610337], [-1.423064, 6.48814, 17.703931], [-0.702779, 8.849811, 17.691343], [-3.552759, 5.842916, 18.714985], [1.44516, 3.490305, 18.707337], [2.880045, 5.178694, 19.769105], [-0.684797, 7.543916, 19.762222], [0.7512, 4.512216, 20.799232], [-2.818879, 6.87625, 20.790647], [2.901597, 3.060033, 0.520274], [-0.669873, 5.426877, 0.511949], [0.773173, 2.392546, 1.558694], [-2.796952, 4.754833, 1.545891], [-1.362471, 6.449641, 2.610405], [3.641369, 4.085515, 2.584518], [0.786869, 1.066927, 3.638338], [1.505107, 3.448351, 3.630188], [-1.30604, 5.144274, 4.724253], [-0.610034, 7.484147, 4.688623], [3.515229, 5.476574, 15.626483], [-1.40156, 7.823859, 15.634247], [0.669107, 3.898385, 14.508162], [-2.864685, 6.250412, 14.489012], [-1.475443, 8.28655, 13.382117], [-0.743344, 5.917219, 13.376584], [0.669992, 2.820769, 12.383027], [1.365521, 5.190691, 12.329464], [-1.504914, 6.949163, 11.349704], [-0.758923, 9.256338, 11.323681], [0.713592, 1.628134, 10.277314], [1.308965, 3.916008, 10.289289], [-1.469115, 5.692354, 9.296075], [-0.935926, 7.864739, 9.173624], [0.540289, 4.976463, 8.132074], [1.231567, 2.748944, 8.005822], [3.013767, 3.861721, 6.717745], [-0.865666, 6.270605, 6.890029], [1.521777, 2.13209, 5.651328], [-3.38923, 4.359377, 5.667582], [0.724914, 7.169749, 16.614527], [-2.8713, 4.81692, 16.607417], [2.858719, 6.487201, 17.701843], [-0.702736, 4.133488, 17.694059], [0.727552, 5.843657, 18.714531], [1.445757, 8.206698, 18.705974], [-1.400561, 5.180476, 19.770385], [-0.685847, 2.827733, 19.762358], [0.753485, 9.226099, 20.798602], [1.463183, 6.873647, 20.789417], [-1.377738, 3.060385, 0.521667], [-0.664593, 0.706186, 0.508578], [0.76872, 7.098282, 1.55157], [1.48744, 4.754592, 1.544518], [-1.356593, 1.726104, 2.583795], [-0.642078, 4.114177, 2.581828], [0.793712, 5.785595, 3.64982], [-2.758217, 3.421359, 3.61091], [2.943624, 5.117241, 4.654954], [-0.660247, 2.829851, 4.63089], [-0.764553, 5.47683, 15.635011], [-1.400653, 3.110242, 15.636244], [0.665625, 8.608107, 14.5046], [1.420243, 6.251347, 14.493156], [-1.473554, 3.563022, 13.381129], [3.527776, 5.90824, 13.35561], [0.684389, 7.545245, 12.357746], [-2.93222, 5.163677, 12.341172], [2.773488, 6.979399, 11.334063], [-0.777155, 4.580757, 11.329932], [0.600904, 6.333026, 10.274525], [-3.00072, 3.941246, 10.147865], [2.919556, 5.732521, 8.742607], [-0.833864, 3.457367, 9.22268], [-2.997477, 5.094655, 7.797766], [0.902464, 7.560819, 7.883387], [-1.253198, 3.766502, 6.844023], [-0.450391, 1.519841, 6.503451], [1.501981, 6.729834, 5.791302], [0.830322, 4.444654, 5.811886]]}, "relaxed_by_dft_angstrom": {"symbols": ["Co", "Co", "Co", "Co", "Co", "Co", "Co", "Co", "Co", "Co", "Co", "Co", "Co", "Co", "Co", "Co", "Co", "Co", "Co", "Co", "Co", "Co", "Co", "Co", "Co", "Co", "Co", "Co", "Co", "Co", "Co", "Co", "Co", "Co", "Co", "Co", "Co", "Co", "Co", "Co", "Co", "Co", "Co", "Co", "Co", "Co", "Co", "Co", "Co", "Co", "Co", "Co", "Co", "Co", "Co", "Co", "Co", "Co", "Co", "Co", "Co", "Co", "Co", "Co", "Co", "Co", "Co", "Co", "Co", "Co", "Co", "Co", "La", "Co", "Co", "Co", "Co", "Co", "Co", "Co"], "cell": [[4.280244, 4.716176, 0.0], [-4.280244, 4.716176, 0.0], [0.0, 0.786029, 21.322806]], "positions": [[0.705717, 2.232328, 16.654525], [1.422769, 4.60392, 16.656237], [-1.434401, 6.30869, 17.678758], [-0.712752, 8.680853, 17.669679], [-3.570302, 5.655511, 18.729084], [1.436893, 3.321674, 18.725818], [2.859346, 4.995986, 19.751561], [-0.692243, 7.388185, 19.750441], [0.725506, 4.356279, 20.797824], [-2.822381, 6.742245, 20.790903], [2.871506, 2.917709, 0.507974], [-0.67475, 5.318172, 0.50088], [0.745906, 2.263721, 1.549738], [-2.799853, 4.666204, 1.540462], [-1.386393, 6.343616, 2.601026], [3.641752, 3.998657, 2.565988], [0.765052, 0.957544, 3.642458], [1.495592, 3.370839, 3.58692], [-1.327041, 5.061514, 4.696246], [-0.573572, 7.436296, 4.67002], [3.521685, 5.243581, 15.59907], [-1.419298, 7.575894, 15.583374], [0.733955, 3.659015, 14.593023], [-2.90829, 5.988284, 14.5816], [-1.426247, 8.772796, 13.48489], [-0.752452, 6.374997, 13.474782], [0.718568, 3.187189, 12.359189], [1.335755, 5.551263, 12.293646], [-1.405959, 7.343574, 11.428276], [-0.804129, 9.665298, 11.371482], [0.957135, 1.929002, 10.213966], [1.173016, 4.254183, 10.273318], [-1.273992, 5.918592, 9.24076], [-1.11591, 8.129799, 9.209186], [0.652114, 5.109427, 8.016995], [1.178619, 2.851095, 7.884627], [2.99062, 3.904621, 6.729114], [-0.865368, 6.296615, 6.843609], [1.566313, 2.109004, 5.595461], [-3.390482, 4.285192, 5.699073], [0.705076, 6.945956, 16.660773], [-2.858025, 4.606467, 16.654418], [2.849223, 6.30834, 17.685352], [-0.710625, 3.966738, 17.679352], [0.711461, 5.655882, 18.72955], [1.436332, 8.04086, 18.721442], [-1.421917, 5.003414, 19.755777], [-0.694114, 2.674061, 19.755841], [0.727247, 9.06727, 20.798835], [1.460612, 6.740678, 20.787951], [-1.403494, 2.925662, 0.510975], [-0.668631, 0.586399, 0.490887], [0.744052, 6.980811, 1.540445], [1.482012, 4.666256, 1.532893], [-1.377275, 1.612798, 2.558359], [-0.645855, 4.041142, 2.561773], [0.776204, 5.703913, 3.626313], [-2.766513, 3.346292, 3.610619], [2.905817, 5.016479, 4.610086], [-0.679956, 2.758309, 4.576804], [-0.753979, 5.236988, 15.59982], [-1.406528, 2.871622, 15.601618], [0.710321, 8.357284, 14.604833], [1.36617, 6.019807, 14.576296], [-1.451582, 4.044783, 13.487876], [3.502698, 6.411788, 13.492663], [0.77113, 7.911798, 12.341624], [-2.992988, 5.561396, 12.319932], [2.884538, 7.335129, 11.365349], [-0.8588, 4.966292, 11.382934], [0.699156, 6.651721, 10.258903], [-3.081726, 4.224947, 10.140976], [3.01841, 5.983353, 8.743491], [-0.899068, 3.699987, 9.2234], [-2.865702, 5.174534, 7.799902], [0.773182, 7.689332, 7.909469], [-1.209985, 3.730395, 6.819131], [-0.406276, 1.46968, 6.417758], [1.51605, 6.670126, 5.850993], [0.794437, 4.404406, 5.737728]]}}, {"cell": "(11-22) twin boundary with one La", "site": "in place of one Co, 0.2 Å from site 1, with like sites only 2.31 Å apart, 11 neighbours at 2.42–2.79 Å and the next at 3.14, -0.2 µB", "energy_from_the_grain_eV": -0.767, "dft_version": "0.2.0", "k_mesh": [5, 5, 2], "energy_eV": -411650.17319958186, "stress_GPa": [[-3.206, 0.157, 0.2085], [0.157, -3.8807, 0.3067], [0.2085, 0.3067, -4.3649]], "total_site_moment_bohr_magnetons": 148.54, "start_made_by": "relaxation in the learned potential PET-OMat", "start_angstrom": {"symbols": ["Co", "Co", "Co", "Co", "Co", "Co", "Co", "Co", "Co", "Co", "Co", "Co", "Co", "Co", "Co", "Co", "Co", "Co", "Co", "Co", "Co", "Co", "Co", "Co", "Co", "Co", "Co", "Co", "Co", "Co", "Co", "Co", "Co", "Co", "Co", "Co", "Co", "Co", "Co", "Co", "Co", "Co", "Co", "Co", "Co", "Co", "Co", "Co", "Co", "Co", "Co", "Co", "Co", "Co", "Co", "Co", "Co", "Co", "Co", "Co", "Co", "Co", "Co", "Co", "Co", "Co", "Co", "Co", "Co", "Co", "Co", "Co", "Co", "Co", "Co", "La", "Co", "Co", "Co", "Co"], "cell": [[4.280244, 4.716176, 0.0], [-4.280244, 4.716176, 0.0], [0.0, 0.786029, 21.322806]], "positions": [[0.723524, 2.552678, 16.594626], [1.416128, 4.911824, 16.591475], [-1.434982, 6.629745, 17.675966], [-0.698614, 8.989541, 17.673245], [-3.564681, 5.992649, 18.697042], [1.436727, 3.63649, 18.694176], [2.860145, 5.346535, 19.755036], [-0.70059, 7.707238, 19.750859], [0.724472, 4.693164, 20.784065], [-2.840969, 7.058308, 20.781085], [2.871339, 3.258236, 0.512693], [-0.697037, 5.619723, 0.509195], [0.731268, 2.60649, 1.552057], [-2.832012, 4.978791, 1.53799], [-1.404375, 6.685094, 2.604281], [3.596075, 4.324334, 2.604108], [0.739209, 1.332497, 3.648807], [1.47716, 3.694171, 3.627395], [-1.394501, 5.395061, 4.681511], [-0.688212, 7.756641, 4.741884], [3.560939, 5.606595, 15.614596], [-1.425974, 7.963314, 15.616099], [0.683643, 3.794882, 14.474361], [-2.836584, 6.158108, 14.475726], [-1.42026, 7.868216, 13.324042], [-0.735171, 5.512618, 13.32578], [0.711325, 2.476526, 12.355422], [1.408955, 4.831217, 12.370603], [-1.44071, 6.532568, 11.255822], [-0.70461, 8.908587, 11.281195], [0.726026, 1.216892, 10.26126], [1.428991, 3.576716, 10.254938], [-1.381781, 5.235898, 9.081549], [-0.815652, 7.65403, 9.203842], [0.70675, 4.408247, 8.078579], [1.480118, 2.251164, 8.134407], [2.886414, 4.097387, 6.941912], [-0.893272, 6.369701, 6.807345], [1.434763, 2.423673, 5.726017], [-3.476139, 4.695812, 5.749948], [0.724614, 7.269893, 16.593885], [-2.863661, 4.911513, 16.590765], [2.844706, 6.629733, 17.674952], [-0.699509, 4.272311, 17.671682], [0.715232, 5.991515, 18.696616], [1.436585, 8.352716, 18.694413], [-1.420106, 5.346961, 19.754348], [-0.701525, 2.990135, 19.750409], [0.726596, 9.414129, 20.784166], [1.439295, 7.054507, 20.778111], [-1.411452, 3.256478, 0.513987], [-0.697049, 0.905815, 0.512579], [0.732863, 7.3245, 1.535081], [1.453274, 4.963616, 1.52956], [-1.406182, 1.950761, 2.614675], [-0.686273, 4.315077, 2.584062], [0.719849, 6.01757, 3.586114], [-2.826276, 3.708482, 3.590374], [2.937365, 5.357692, 4.745472], [-0.668805, 3.05862, 4.690153], [-0.719554, 5.608244, 15.615088], [-1.425902, 3.246686, 15.610311], [0.681942, 8.514402, 14.472292], [1.441157, 6.15704, 14.47434], [-1.421681, 3.153253, 13.317503], [3.538989, 5.528181, 13.324926], [0.718407, 7.188929, 12.359384], [-2.875711, 4.839872, 12.369923], [2.824022, 6.546482, 11.222149], [-0.723819, 4.179069, 11.251437], [0.679809, 5.870951, 10.3031], [-2.852303, 3.626562, 10.304685], [2.912763, 5.198936, 9.189938], [-0.652873, 2.892135, 9.175631], [-3.582293, 4.812019, 8.108619], [1.318642, 6.956702, 7.910122], [-1.33511, 4.097753, 6.802314], [-0.532439, 1.751533, 6.799422], [1.492375, 7.072333, 5.497152], [0.769208, 4.747829, 5.71433]]}, "relaxed_by_dft_angstrom": {"symbols": ["Co", "Co", "Co", "Co", "Co", "Co", "Co", "Co", "Co", "Co", "Co", "Co", "Co", "Co", "Co", "Co", "Co", "Co", "Co", "Co", "Co", "Co", "Co", "Co", "Co", "Co", "Co", "Co", "Co", "Co", "Co", "Co", "Co", "Co", "Co", "Co", "Co", "Co", "Co", "Co", "Co", "Co", "Co", "Co", "Co", "Co", "Co", "Co", "Co", "Co", "Co", "Co", "Co", "Co", "Co", "Co", "Co", "Co", "Co", "Co", "Co", "Co", "Co", "Co", "Co", "Co", "Co", "Co", "Co", "Co", "Co", "Co", "Co", "Co", "Co", "La", "Co", "Co", "Co", "Co"], "cell": [[4.280244, 4.716176, 0.0], [-4.280244, 4.716176, 0.0], [0.0, 0.786029, 21.322806]], "positions": [[0.710003, 2.550649, 16.59544], [1.40239, 4.913733, 16.591239], [-1.449942, 6.628257, 17.676869], [-0.704473, 8.99528, 17.67586], [-3.580647, 6.004109, 18.699941], [1.435388, 3.650387, 18.694078], [2.847259, 5.351717, 19.758144], [-0.703984, 7.718374, 19.750782], [0.709623, 4.692882, 20.780669], [-2.841523, 7.069705, 20.780011], [2.859243, 3.272402, 0.507457], [-0.695506, 5.639302, 0.504567], [0.719017, 2.62415, 1.554541], [-2.832879, 5.018269, 1.544427], [-1.407191, 6.703256, 2.579431], [3.59447, 4.354903, 2.598264], [0.738323, 1.354847, 3.663157], [1.492055, 3.721301, 3.613424], [-1.413578, 5.412581, 4.633803], [-0.675318, 7.758875, 4.741604], [3.550756, 5.617945, 15.618504], [-1.438995, 7.980935, 15.631212], [0.670957, 3.7819, 14.48138], [-2.842271, 6.149305, 14.481469], [-1.425847, 7.826264, 13.339145], [-0.728747, 5.502438, 13.318455], [0.718357, 2.465242, 12.35973], [1.408131, 4.820086, 12.389261], [-1.415998, 6.529596, 11.240278], [-0.712463, 8.901734, 11.314337], [0.741951, 1.177493, 10.292155], [1.421592, 3.549409, 10.26668], [-1.356094, 5.154289, 9.108565], [-0.789699, 7.631373, 9.202096], [0.727032, 4.332469, 8.041023], [1.540058, 2.227224, 8.155332], [2.938695, 4.089565, 6.91907], [-0.925842, 6.341677, 6.78127], [1.43863, 2.529649, 5.74814], [-3.450912, 4.707334, 5.743316], [0.711647, 7.270236, 16.597053], [-2.874302, 4.911729, 16.591418], [2.828038, 6.628283, 17.677595], [-0.704985, 4.275779, 17.672929], [0.69845, 5.999414, 18.698248], [1.433323, 8.369023, 18.699009], [-1.43273, 5.353198, 19.754193], [-0.704522, 3.001001, 19.748867], [0.715247, 9.421051, 20.784487], [1.437132, 7.06178, 20.770012], [-1.425893, 3.263195, 0.507804], [-0.695895, 0.931634, 0.506529], [0.727648, 7.339597, 1.528493], [1.455683, 4.989309, 1.523285], [-1.413893, 1.959801, 2.616688], [-0.690075, 4.334573, 2.569675], [0.719731, 6.022463, 3.581602], [-2.846209, 3.730359, 3.587289], [2.941489, 5.352756, 4.755914], [-0.669303, 3.097551, 4.653793], [-0.731689, 5.621653, 15.614008], [-1.439047, 3.259578, 15.623514], [0.665463, 8.496689, 14.474173], [1.438065, 6.148548, 14.479958], [-1.419085, 3.121507, 13.333499], [3.545699, 5.513621, 13.325304], [0.726902, 7.18743, 12.361228], [-2.865672, 4.82515, 12.388622], [2.820705, 6.537817, 11.216872], [-0.723584, 4.157938, 11.27094], [0.700119, 5.811999, 10.312953], [-2.8618, 3.610391, 10.305061], [2.908725, 5.139068, 9.21485], [-0.634281, 2.825992, 9.182747], [-3.579295, 4.851278, 8.115372], [1.342967, 6.915075, 7.894061], [-1.331297, 4.099626, 6.804747], [-0.492883, 1.779034, 6.78135], [1.522928, 7.092865, 5.48701], [0.747474, 4.773393, 5.67873]]}}, {"cell": "(11-22) twin boundary with one La", "site": "in place of one Co, 0.1 Å from site 3, with like sites only 2.48 Å apart, 12 neighbours at 2.62–2.78 Å and the next at 3.34, -0.2 µB", "energy_from_the_grain_eV": -0.704, "dft_version": "0.2.0", "k_mesh": [5, 5, 2], "energy_eV": -411650.099669719, "stress_GPa": [[-2.9213, -0.3771, 0.0079], [-0.3771, -3.8918, 0.0387], [0.0079, 0.0387, -4.4955]], "total_site_moment_bohr_magnetons": 148.54, "start_made_by": "relaxation in the learned potential PET-OMat", "start_angstrom": {"symbols": ["Co", "Co", "Co", "Co", "Co", "Co", "Co", "Co", "Co", "Co", "Co", "Co", "Co", "Co", "Co", "Co", "Co", "Co", "Co", "Co", "Co", "Co", "Co", "Co", "Co", "Co", "Co", "Co", "Co", "Co", "Co", "Co", "Co", "Co", "Co", "Co", "Co", "Co", "Co", "Co", "Co", "Co", "Co", "Co", "Co", "Co", "Co", "Co", "Co", "Co", "Co", "Co", "Co", "Co", "Co", "Co", "Co", "Co", "Co", "Co", "Co", "Co", "Co", "La", "Co", "Co", "Co", "Co", "Co", "Co", "Co", "Co", "Co", "Co", "Co", "Co", "Co", "Co", "Co", "Co"], "cell": [[4.280244, 4.716176, 0.0], [-4.280244, 4.716176, 0.0], [0.0, 0.786029, 21.322806]], "positions": [[0.779161, 2.536902, 16.643569], [1.428309, 4.825698, 16.750256], [-1.422189, 6.608034, 17.735982], [-0.707214, 8.968726, 17.740665], [-3.568525, 5.969557, 18.756394], [1.434748, 3.596602, 18.784057], [2.85497, 5.3272, 19.813947], [-0.704803, 7.681269, 19.821583], [0.71412, 4.663367, 20.854587], [-2.852208, 7.018422, 20.855792], [2.855012, 3.22854, 0.576368], [-0.712881, 5.585766, 0.580531], [0.712171, 2.572076, 1.610189], [-2.849667, 4.930052, 1.611687], [-1.429596, 6.640563, 2.667773], [3.570754, 4.282418, 2.666844], [0.702864, 1.285914, 3.687486], [1.438529, 3.64481, 3.686006], [-1.415907, 5.356094, 4.77259], [-0.722276, 7.715399, 4.772078], [3.725927, 5.560796, 15.6845], [-1.36202, 7.947829, 15.594686], [0.57536, 3.55154, 14.427335], [-2.746377, 6.158126, 14.424673], [-1.362791, 7.96598, 13.255448], [-0.803302, 5.578811, 13.174167], [0.780875, 2.54539, 12.215235], [1.429126, 4.834005, 12.1099], [-1.423732, 6.622114, 11.111012], [-0.703956, 8.982043, 11.105402], [0.702252, 1.280994, 10.110932], [1.444663, 3.623685, 10.080081], [-1.40904, 5.360579, 9.009335], [-0.717121, 7.715725, 9.004326], [0.72065, 4.658471, 8.036137], [1.422405, 2.294617, 8.034494], [2.828345, 4.074795, 6.895018], [-0.686773, 6.431743, 6.889515], [1.421085, 2.312914, 5.744361], [-3.558006, 4.669125, 5.748285], [0.696913, 7.312332, 16.726732], [-2.834234, 4.877703, 16.657658], [2.850443, 6.606017, 17.682195], [-0.687102, 4.242468, 17.756776], [0.721859, 5.976326, 18.772063], [1.443098, 8.331219, 18.780942], [-1.422578, 5.327253, 19.818195], [-0.713875, 2.953024, 19.815138], [0.715903, 9.384343, 20.852411], [1.427486, 7.021918, 20.858771], [-1.424575, 3.227144, 0.577233], [-0.712694, 0.86875, 0.579229], [0.711326, 7.290244, 1.610781], [1.43008, 4.930161, 1.611018], [-1.429598, 1.92447, 2.66733], [-0.709107, 4.281891, 2.667053], [0.702925, 6.002325, 3.685978], [-2.841845, 3.645156, 3.686224], [2.865283, 5.35532, 4.772831], [-0.722378, 2.999116, 4.772071], [-0.806362, 5.562259, 15.675742], [-1.365484, 3.289035, 15.681612], [0.748091, 8.647415, 14.427757], [1.511113, 6.035545, 14.428164], [-1.365741, 3.305631, 13.166221], [3.725706, 5.577905, 13.164186], [0.696954, 7.321438, 12.133797], [-2.833235, 4.886507, 12.199613], [2.848337, 6.620738, 11.163729], [-0.683089, 4.256369, 11.089636], [0.714166, 6.003638, 10.093412], [-2.826675, 3.642075, 10.083431], [2.867449, 5.361474, 9.012329], [-0.725261, 2.987021, 9.010132], [-3.558261, 4.666342, 8.039556], [1.419339, 7.018209, 8.029864], [-1.450978, 4.073745, 6.893457], [-0.686561, 1.715145, 6.890551], [1.421719, 7.027481, 5.741964], [0.721523, 4.670429, 5.746012]]}, "relaxed_by_dft_angstrom": {"symbols": ["Co", "Co", "Co", "Co", "Co", "Co", "Co", "Co", "Co", "Co", "Co", "Co", "Co", "Co", "Co", "Co", "Co", "Co", "Co", "Co", "Co", "Co", "Co", "Co", "Co", "Co", "Co", "Co", "Co", "Co", "Co", "Co", "Co", "Co", "Co", "Co", "Co", "Co", "Co", "Co", "Co", "Co", "Co", "Co", "Co", "Co", "Co", "Co", "Co", "Co", "Co", "Co", "Co", "Co", "Co", "Co", "Co", "Co", "Co", "Co", "Co", "Co", "Co", "La", "Co", "Co", "Co", "Co", "Co", "Co", "Co", "Co", "Co", "Co", "Co", "Co", "Co", "Co", "Co", "Co"], "cell": [[4.280244, 4.716176, 0.0], [-4.280244, 4.716176, 0.0], [0.0, 0.786029, 21.322806]], "positions": [[0.7941, 2.542247, 16.664458], [1.428364, 4.82372, 16.767226], [-1.403778, 6.588872, 17.741165], [-0.71447, 8.959128, 17.753476], [-3.569125, 5.959519, 18.75649], [1.437133, 3.582668, 18.800184], [2.855261, 5.323697, 19.822794], [-0.704159, 7.660439, 19.825365], [0.705922, 4.657017, 20.858977], [-2.851809, 7.003425, 20.865535], [2.844325, 3.223805, 0.580518], [-0.71167, 5.587159, 0.593112], [0.70209, 2.574634, 1.614539], [-2.849769, 4.929885, 1.615245], [-1.442494, 6.640684, 2.671146], [3.570494, 4.276839, 2.666741], [0.690431, 1.292917, 3.689569], [1.436682, 3.651467, 3.690443], [-1.426581, 5.364384, 4.77404], [-0.725553, 7.724502, 4.773843], [3.752376, 5.550803, 15.693201], [-1.335883, 7.965398, 15.59537], [0.631161, 3.581556, 14.430712], [-2.752589, 6.193537, 14.427274], [-1.341319, 7.992613, 13.249436], [-0.814233, 5.590738, 13.166355], [0.793922, 2.563999, 12.194949], [1.423317, 4.848931, 12.094867], [-1.409115, 6.609952, 11.094113], [-0.714552, 8.978475, 11.092446], [0.699021, 1.275705, 10.112901], [1.443077, 3.617184, 10.064793], [-1.409332, 5.354142, 8.990091], [-0.725446, 7.70147, 8.995036], [0.712902, 4.642334, 8.031286], [1.418397, 2.272128, 8.02889], [2.815609, 4.079344, 6.888423], [-0.686363, 6.440932, 6.878183], [1.41737, 2.325169, 5.73949], [-3.569724, 4.680505, 5.746597], [0.698974, 7.320572, 16.760741], [-2.829985, 4.862054, 16.67607], [2.849072, 6.603774, 17.679559], [-0.697923, 4.224612, 17.778071], [0.726025, 5.953928, 18.780198], [1.443608, 8.31264, 18.800438], [-1.426359, 5.321579, 19.83078], [-0.709887, 2.932528, 19.825606], [0.703584, 9.380766, 20.860457], [1.427805, 7.01422, 20.87134], [-1.434539, 3.225961, 0.580013], [-0.713966, 0.86508, 0.59236], [0.702062, 7.2952, 1.616449], [1.428934, 4.926586, 1.614794], [-1.442754, 1.924759, 2.669187], [-0.710136, 4.27553, 2.668216], [0.689906, 6.008698, 3.685488], [-2.843597, 3.654709, 3.690408], [2.85604, 5.363101, 4.77203], [-0.724603, 3.009551, 4.776372], [-0.818647, 5.554304, 15.667432], [-1.350488, 3.285326, 15.679789], [0.813992, 8.713611, 14.425532], [1.51439, 6.06196, 14.431625], [-1.347458, 3.318398, 13.175741], [3.753245, 5.574077, 13.156626], [0.696106, 7.343661, 12.101008], [-2.829669, 4.881349, 12.181327], [2.842413, 6.621752, 11.172017], [-0.697837, 4.24112, 11.065309], [0.715984, 5.987671, 10.085175], [-2.830588, 3.626372, 10.063614], [2.863937, 5.360291, 9.002703], [-0.725005, 2.969382, 8.996691], [-3.573143, 4.657006, 8.038759], [1.413856, 7.004195, 8.016516], [-1.466551, 4.081285, 6.889123], [-0.690611, 1.71769, 6.880578], [1.42183, 7.039133, 5.727562], [0.711014, 4.68592, 5.740039]]}}, {"cell": "clean (10-13) twin boundary", "dft_version": "0.2.0", "k_mesh": [5, 4, 2], "energy_eV": -492624.10364061885, "stress_GPa": [[1.2645, -0.041, 0.0491], [-0.041, -0.2056, 0.6245], [0.0491, 0.6245, -1.3736]], "total_site_moment_bohr_magnetons": 182.85, "start_made_by": "relaxation in the learned potential PET-OMat", "start_angstrom": {"symbols": ["Co", "Co", "Co", "Co", "Co", "Co", "Co", "Co", "Co", "Co", "Co", "Co", "Co", "Co", "Co", "Co", "Co", "Co", "Co", "Co", "Co", "Co", "Co", "Co", "Co", "Co", "Co", "Co", "Co", "Co", "Co", "Co", "Co", "Co", "Co", "Co", "Co", "Co", "Co", "Co", "Co", "Co", "Co", "Co", "Co", "Co", "Co", "Co", "Co", "Co", "Co", "Co", "Co", "Co", "Co", "Co", "Co", "Co", "Co", "Co", "Co", "Co", "Co", "Co", "Co", "Co", "Co", "Co", "Co", "Co", "Co", "Co", "Co", "Co", "Co", "Co", "Co", "Co", "Co", "Co", "Co", "Co", "Co", "Co", "Co", "Co", "Co", "Co", "Co", "Co", "Co", "Co", "Co", "Co", "Co", "Co"], "cell": [[7.4136, -0.0, -0.0], [-1.2356, 7.573413, -0.0], [-1.215007, 3.408036, 18.323157]], "positions": [[-0.071308, 6.622977, 14.481164], [2.400143, 10.134631, 14.23582], [1.165683, 8.470798, 15.61734], [-0.070311, 4.372035, 15.399248], [2.402095, 10.296046, 16.721732], [1.16606, 6.199172, 16.549107], [-0.068477, 4.54036, 17.865821], [-0.068237, 8.03134, 17.679883], [2.383431, 2.960263, 0.669732], [2.383671, 6.451243, 0.483794], [1.149134, 4.792431, 1.800508], [-0.086902, 0.695556, 1.627882], [2.385504, 6.619567, 2.950367], [1.149511, 2.520805, 2.732275], [-0.084949, 0.856972, 4.113794], [2.386501, 4.368625, 3.86845], [3.635179, 8.303129, 13.210129], [1.162331, 4.779273, 13.293184], [-0.075213, 2.949952, 12.064503], [-0.074289, 6.498415, 12.054003], [1.15883, 4.775444, 10.830948], [1.159183, 8.288173, 10.879035], [2.392717, 6.615387, 9.615849], [1.15929, 2.550564, 9.904503], [1.155904, 8.441039, 8.445111], [-0.077523, 4.376215, 8.733765], [1.156011, 2.70343, 7.470579], [1.156364, 6.216159, 7.518666], [2.389483, 4.493188, 6.295611], [2.390407, 8.041651, 6.285111], [1.152863, 6.21233, 5.05643], [1.151215, 2.688474, 5.139485], [2.399892, 6.622977, 14.481164], [4.871343, 10.134631, 14.23582], [3.636883, 8.470798, 15.61734], [2.400889, 4.372035, 15.399248], [4.873295, 10.296046, 16.721732], [3.63726, 6.199172, 16.549107], [2.402723, 4.54036, 17.865821], [2.402963, 8.03134, 17.679883], [4.854631, 2.960263, 0.669732], [4.854871, 6.451243, 0.483794], [3.620334, 4.792431, 1.800508], [2.384298, 0.695556, 1.627882], [4.856704, 6.619567, 2.950367], [3.620711, 2.520805, 2.732275], [2.386251, 0.856972, 4.113794], [4.857701, 4.368625, 3.86845], [-1.307221, 8.303129, 13.210129], [3.633531, 4.779273, 13.293184], [2.395987, 2.949952, 12.064503], [2.396911, 6.498415, 12.054003], [3.63003, 4.775444, 10.830948], [3.630383, 8.288173, 10.879035], [4.863917, 6.615387, 9.615849], [3.63049, 2.550564, 9.904503], [3.627104, 8.441039, 8.445111], [2.393677, 4.376215, 8.733765], [3.627211, 2.70343, 7.470579], [3.627564, 6.216159, 7.518666], [4.860683, 4.493188, 6.295611], [4.861607, 8.041651, 6.285111], [3.624063, 6.21233, 5.05643], [3.622415, 2.688474, 5.139485], [4.871092, 6.622977, 14.481164], [-0.071057, 10.134631, 14.23582], [-1.305517, 8.470798, 15.61734], [4.872089, 4.372035, 15.399248], [-0.069105, 10.296046, 16.721732], [-1.30514, 6.199172, 16.549107], [4.873923, 4.54036, 17.865821], [4.874163, 8.03134, 17.679883], [-0.087769, 2.960263, 0.669732], [-0.087529, 6.451243, 0.483794], [6.091534, 4.792431, 1.800508], [4.855498, 0.695556, 1.627882], [-0.085696, 6.619567, 2.950367], [6.091911, 2.520805, 2.732275], [4.857451, 0.856972, 4.113794], [-0.084699, 4.368625, 3.86845], [1.163979, 8.303129, 13.210129], [6.104731, 4.779273, 13.293184], [4.867187, 2.949952, 12.064503], [4.868111, 6.498415, 12.054003], [6.10123, 4.775444, 10.830948], [-1.312017, 8.288173, 10.879035], [-0.078483, 6.615387, 9.615849], [6.10169, 2.550564, 9.904503], [-1.315296, 8.441039, 8.445111], [4.864877, 4.376215, 8.733765], [6.098411, 2.70343, 7.470579], [6.098764, 6.216159, 7.518666], [-0.081717, 4.493188, 6.295611], [-0.080793, 8.041651, 6.285111], [6.095263, 6.21233, 5.05643], [6.093615, 2.688474, 5.139485]]}, "relaxed_by_dft_angstrom": {"symbols": ["Co", "Co", "Co", "Co", "Co", "Co", "Co", "Co", "Co", "Co", "Co", "Co", "Co", "Co", "Co", "Co", "Co", "Co", "Co", "Co", "Co", "Co", "Co", "Co", "Co", "Co", "Co", "Co", "Co", "Co", "Co", "Co", "Co", "Co", "Co", "Co", "Co", "Co", "Co", "Co", "Co", "Co", "Co", "Co", "Co", "Co", "Co", "Co", "Co", "Co", "Co", "Co", "Co", "Co", "Co", "Co", "Co", "Co", "Co", "Co", "Co", "Co", "Co", "Co", "Co", "Co", "Co", "Co", "Co", "Co", "Co", "Co", "Co", "Co", "Co", "Co", "Co", "Co", "Co", "Co", "Co", "Co", "Co", "Co", "Co", "Co", "Co", "Co", "Co", "Co", "Co", "Co", "Co", "Co", "Co", "Co"], "cell": [[7.4136, 0.0, 0.0], [-1.2356, 7.573413, 0.0], [-1.215007, 3.408036, 18.323157]], "positions": [[-0.06932, 6.64885, 14.47396], [2.400984, 10.188951, 14.239893], [1.166637, 8.493924, 15.610114], [-0.069882, 4.396785, 15.414468], [2.402877, 10.306472, 16.720107], [1.166482, 6.215333, 16.553379], [-0.067511, 4.54457, 17.866509], [-0.068581, 8.035026, 17.674411], [2.383775, 2.956576, 0.675203], [2.382705, 6.447033, 0.483105], [1.148712, 4.776269, 1.796236], [-0.087683, 0.68513, 1.629508], [2.385076, 6.594818, 2.935146], [1.148557, 2.497679, 2.739501], [-0.08579, 0.802652, 4.109722], [2.384514, 4.342753, 3.875654], [3.637808, 8.35349, 13.205769], [1.164238, 4.825351, 13.292336], [-0.073833, 2.960245, 12.063854], [-0.073758, 6.544958, 12.053278], [1.159217, 4.806254, 10.841246], [1.15712, 8.32475, 10.874947], [2.392562, 6.612077, 9.636264], [1.158405, 2.586865, 9.895426], [1.156789, 8.404738, 8.454189], [-0.077368, 4.379525, 8.713351], [1.158074, 2.666853, 7.474667], [1.155977, 6.185349, 7.508368], [2.388952, 4.446644, 6.296336], [2.389027, 8.031358, 6.285761], [1.150956, 6.166251, 5.057279], [1.148586, 2.638112, 5.143846], [2.40188, 6.64885, 14.47396], [4.872184, 10.188951, 14.239893], [3.637837, 8.493924, 15.610114], [2.401318, 4.396785, 15.414468], [4.874077, 10.306472, 16.720107], [3.637682, 6.215333, 16.553379], [2.403689, 4.54457, 17.866509], [2.402619, 8.035026, 17.674411], [4.854975, 2.956576, 0.675203], [4.853905, 6.447033, 0.483105], [3.619912, 4.776269, 1.796236], [2.383517, 0.68513, 1.629508], [4.856276, 6.594818, 2.935146], [3.619757, 2.497679, 2.739501], [2.38541, 0.802652, 4.109722], [4.855714, 4.342753, 3.875654], [-1.304592, 8.35349, 13.205769], [3.635438, 4.825351, 13.292336], [2.397367, 2.960245, 12.063854], [2.397442, 6.544958, 12.053278], [3.630417, 4.806254, 10.841246], [3.62832, 8.32475, 10.874947], [4.863762, 6.612077, 9.636264], [3.629605, 2.586865, 9.895426], [3.627989, 8.404738, 8.454189], [2.393832, 4.379525, 8.713351], [3.629274, 2.666853, 7.474667], [3.627177, 6.185349, 7.508368], [4.860152, 4.446644, 6.296336], [4.860227, 8.031358, 6.285761], [3.622156, 6.166251, 5.057279], [3.619786, 2.638112, 5.143846], [4.87308, 6.64885, 14.47396], [-0.070216, 10.188951, 14.239893], [-1.304563, 8.493924, 15.610114], [4.872518, 4.396785, 15.414468], [-0.068323, 10.306472, 16.720107], [-1.304718, 6.215333, 16.553379], [4.874889, 4.54457, 17.866509], [4.873819, 8.035026, 17.674411], [-0.087425, 2.956576, 0.675203], [-0.088495, 6.447033, 0.483105], [6.091112, 4.776269, 1.796236], [4.854717, 0.68513, 1.629508], [-0.086124, 6.594818, 2.935146], [6.090957, 2.497679, 2.739501], [4.85661, 0.802652, 4.109722], [-0.086686, 4.342753, 3.875654], [1.166608, 8.35349, 13.205769], [6.106638, 4.825351, 13.292336], [4.868567, 2.960245, 12.063854], [4.868642, 6.544958, 12.053278], [6.101617, 4.806254, 10.841246], [-1.31408, 8.32475, 10.874947], [-0.078638, 6.612077, 9.636264], [6.100805, 2.586865, 9.895426], [-1.314411, 8.404738, 8.454189], [4.865032, 4.379525, 8.713351], [6.100474, 2.666853, 7.474667], [6.098377, 6.185349, 7.508368], [-0.082248, 4.446644, 6.296336], [-0.082173, 8.031358, 6.285761], [6.093356, 6.166251, 5.057279], [6.090986, 2.638112, 5.143846]]}}, {"cell": "(10-13) twin boundary with one La", "site": "in place of one Co, 0.1 Å from site 4, with like sites only 2.47 Å apart, 12 neighbours at 2.57–2.79 Å and the next at 3.39, -0.2 µB", "energy_from_the_grain_eV": -0.894, "dft_version": "0.2.0", "k_mesh": [5, 4, 2], "energy_eV": -493754.9037229422, "stress_GPa": [[-2.8309, -0.0305, 0.0244], [-0.0305, -2.9905, 0.6952], [0.0244, 0.6952, -5.0895]], "total_site_moment_bohr_magnetons": 178.61, "start_made_by": "relaxation in the learned potential PET-OMat", "start_angstrom": {"symbols": ["Co", "Co", "Co", "Co", "Co", "Co", "Co", "Co", "Co", "Co", "Co", "Co", "Co", "Co", "Co", "Co", "Co", "Co", "Co", "Co", "Co", "Co", "Co", "Co", "Co", "Co", "Co", "Co", "Co", "La", "Co", "Co", "Co", "Co", "Co", "Co", "Co", "Co", "Co", "Co", "Co", "Co", "Co", "Co", "Co", "Co", "Co", "Co", "Co", "Co", "Co", "Co", "Co", "Co", "Co", "Co", "Co", "Co", "Co", "Co", "Co", "Co", "Co", "Co", "Co", "Co", "Co", "Co", "Co", "Co", "Co", "Co", "Co", "Co", "Co", "Co", "Co", "Co", "Co", "Co", "Co", "Co", "Co", "Co", "Co", "Co", "Co", "Co", "Co", "Co", "Co", "Co", "Co", "Co", "Co", "Co"], "cell": [[7.4136, 0.0, 0.0], [-1.2356, 7.573413, 0.0], [-1.215007, 3.408036, 18.323157]], "positions": [[-0.06631, 6.660446, 14.489556], [2.404229, 10.200106, 14.258669], [1.16979, 8.503847, 15.625248], [-0.066483, 4.405451, 15.421041], [2.404321, 10.315535, 16.720447], [1.168355, 6.222967, 16.550509], [-0.06914, 4.552115, 17.848253], [-0.068148, 8.041245, 17.663042], [2.381326, 2.964649, 0.651816], [2.383308, 6.448691, 0.467124], [1.144924, 4.786349, 1.765441], [-0.083356, 0.690036, 1.604529], [2.384904, 6.604663, 2.92947], [1.135409, 2.514277, 2.702726], [-0.08226, 0.784218, 4.090058], [2.356284, 4.355515, 3.819226], [3.641823, 8.360307, 13.252337], [1.16594, 4.836238, 13.316611], [-0.072002, 2.969725, 12.099154], [-0.07525, 6.552574, 12.087891], [1.15536, 4.821897, 10.879985], [1.14602, 8.333967, 10.950247], [2.390605, 6.635654, 9.654055], [1.143548, 2.605862, 9.940058], [1.101769, 8.453861, 8.639525], [-0.085857, 4.353525, 8.736872], [1.176098, 2.647418, 7.47968], [1.093342, 6.093786, 7.596946], [2.377489, 4.486194, 6.299823], [2.393997, 8.162829, 6.291638], [1.08799, 6.071791, 4.976695], [1.165742, 2.612899, 5.142381], [2.405672, 6.654991, 14.491639], [4.875547, 10.197528, 14.255752], [3.638896, 8.503575, 15.625143], [2.403528, 4.403869, 15.419778], [4.876708, 10.314041, 16.713509], [3.641626, 6.221913, 16.550127], [2.404821, 4.555469, 17.84495], [2.404681, 8.03873, 17.667263], [4.859248, 2.964851, 0.649624], [4.859954, 6.447983, 0.459121], [3.619585, 4.788447, 1.767557], [2.382993, 0.682702, 1.571705], [4.867765, 6.592983, 2.888117], [3.622258, 2.500124, 2.686684], [2.33164, 0.834528, 3.934587], [4.892592, 4.35212, 3.819848], [-1.299382, 8.365512, 13.217677], [3.63779, 4.836488, 13.315763], [2.395325, 2.976019, 12.098342], [2.397081, 6.55083, 12.080845], [3.629125, 4.826042, 10.879418], [3.627054, 8.33558, 10.955264], [4.870276, 6.61809, 9.687346], [3.628845, 2.595359, 9.954051], [3.68003, 8.453331, 8.640553], [2.363065, 4.399963, 8.781046], [3.620764, 2.840003, 7.600813], [3.681466, 6.080357, 7.599764], [4.884307, 4.413501, 6.298649], [4.967392, 7.968468, 6.287692], [3.67781, 6.059173, 4.974167], [3.612541, 2.811188, 5.02721], [4.878872, 6.65983, 14.490213], [-0.067211, 10.197765, 14.256178], [-1.301364, 8.504434, 15.611688], [4.8747, 4.405304, 15.421137], [-0.066059, 10.314723, 16.717787], [-1.30115, 6.224294, 16.547686], [4.882152, 4.5513, 17.849209], [4.878222, 8.039065, 17.65891], [-0.084675, 2.960335, 0.64732], [-0.090146, 6.451305, 0.45785], [6.097589, 4.773585, 1.757621], [4.856474, 0.683142, 1.568472], [-0.09679, 6.579441, 2.892699], [6.105022, 2.503969, 2.697661], [4.90856, 0.832181, 3.933907], [-0.094054, 4.314218, 3.856896], [1.175499, 8.361991, 13.25001], [6.109594, 4.835613, 13.320204], [4.870531, 2.975551, 12.099908], [4.872929, 6.551336, 12.087], [6.105857, 4.810041, 10.887184], [-1.313356, 8.330025, 10.896295], [-0.089181, 6.599989, 9.683702], [6.112505, 2.594942, 9.94445], [-1.310757, 8.388031, 8.471329], [4.902341, 4.393806, 8.777513], [6.086967, 2.631667, 7.483032], [6.100394, 6.150472, 7.539276], [-0.091517, 4.40614, 6.297349], [-0.187162, 7.984202, 6.284968], [6.095526, 6.131508, 5.031982], [6.079669, 2.598383, 5.135774]]}, "relaxed_by_dft_angstrom": {"symbols": ["Co", "Co", "Co", "Co", "Co", "Co", "Co", "Co", "Co", "Co", "Co", "Co", "Co", "Co", "Co", "Co", "Co", "Co", "Co", "Co", "Co", "Co", "Co", "Co", "Co", "Co", "Co", "Co", "Co", "La", "Co", "Co", "Co", "Co", "Co", "Co", "Co", "Co", "Co", "Co", "Co", "Co", "Co", "Co", "Co", "Co", "Co", "Co", "Co", "Co", "Co", "Co", "Co", "Co", "Co", "Co", "Co", "Co", "Co", "Co", "Co", "Co", "Co", "Co", "Co", "Co", "Co", "Co", "Co", "Co", "Co", "Co", "Co", "Co", "Co", "Co", "Co", "Co", "Co", "Co", "Co", "Co", "Co", "Co", "Co", "Co", "Co", "Co", "Co", "Co", "Co", "Co", "Co", "Co", "Co", "Co"], "cell": [[7.4136, 0.0, 0.0], [-1.2356, 7.573413, 0.0], [-1.215007, 3.408036, 18.323157]], "positions": [[-0.06521, 6.658805, 14.489236], [2.40412, 10.197261, 14.261647], [1.171641, 8.503708, 15.624081], [-0.065676, 4.403946, 15.418657], [2.404041, 10.314837, 16.724861], [1.168071, 6.21894, 16.55305], [-0.069304, 4.554121, 17.843177], [-0.068819, 8.04052, 17.66334], [2.379297, 2.967988, 0.651054], [2.383753, 6.442776, 0.471621], [1.147138, 4.795613, 1.759009], [-0.083174, 0.690085, 1.611853], [2.388462, 6.622344, 2.960276], [1.132108, 2.513096, 2.696898], [-0.080601, 0.792877, 4.098859], [2.350217, 4.339725, 3.799425], [3.641964, 8.350769, 13.27076], [1.165794, 4.828297, 13.308561], [-0.071148, 2.961648, 12.103716], [-0.079259, 6.547949, 12.094572], [1.156911, 4.818287, 10.88317], [1.145202, 8.327999, 10.963361], [2.39361, 6.65022, 9.614958], [1.139428, 2.601802, 9.94595], [1.095413, 8.491423, 8.651733], [-0.089546, 4.345001, 8.74065], [1.178279, 2.655088, 7.477077], [1.075092, 6.097804, 7.594327], [2.371312, 4.519033, 6.300639], [2.399946, 8.139774, 6.29317], [1.075206, 6.071866, 4.973722], [1.173381, 2.623249, 5.143747], [2.405551, 6.648231, 14.483773], [4.877957, 10.192274, 14.25566], [3.636636, 8.503439, 15.625988], [2.403447, 4.4016, 15.418325], [4.877393, 10.317901, 16.703197], [3.641069, 6.217541, 16.55279], [2.404916, 4.563477, 17.835034], [2.403915, 8.033759, 17.67177], [4.860539, 2.96858, 0.645481], [4.863607, 6.4445, 0.458414], [3.617644, 4.799173, 1.772148], [2.384149, 0.672697, 1.569019], [4.864531, 6.59759, 2.889241], [3.62403, 2.485776, 2.683638], [2.324336, 0.8671, 3.933481], [4.907512, 4.343173, 3.811131], [-1.297001, 8.361067, 13.21208], [3.639344, 4.826198, 13.307516], [2.397047, 2.971346, 12.095168], [2.396667, 6.539206, 12.070655], [3.62518, 4.827009, 10.873895], [3.623721, 8.333846, 10.974737], [4.857358, 6.618427, 9.685829], [3.626606, 2.582413, 9.958288], [3.682477, 8.494623, 8.654958], [2.353249, 4.391576, 8.801395], [3.612322, 2.872946, 7.613653], [3.693174, 6.080277, 7.605961], [4.891687, 4.423254, 6.299096], [4.963423, 7.935984, 6.289646], [3.688852, 6.053789, 4.965742], [3.609615, 2.844641, 5.011922], [4.878953, 6.6554, 14.486715], [-0.068808, 10.192911, 14.260096], [-1.301302, 8.503507, 15.603736], [4.872656, 4.403901, 15.420596], [-0.064813, 10.31529, 16.717299], [-1.301568, 6.220351, 16.548698], [4.882778, 4.552333, 17.846765], [4.879822, 8.037398, 17.658081], [-0.083953, 2.964405, 0.632074], [-0.093011, 6.455286, 0.450475], [6.098546, 4.779247, 1.75127], [4.856162, 0.673274, 1.565904], [-0.095697, 6.578035, 2.894332], [6.107938, 2.499245, 2.69375], [4.915957, 0.866286, 3.936932], [-0.096213, 4.306387, 3.855356], [1.178105, 8.355366, 13.262583], [6.11125, 4.826515, 13.315774], [4.868006, 2.97494, 12.101104], [4.877322, 6.540225, 12.090415], [6.10371, 4.805884, 10.892969], [-1.315618, 8.319342, 10.885017], [-0.084188, 6.594829, 9.679282], [6.109908, 2.590608, 9.951638], [-1.311174, 8.394048, 8.459796], [4.913982, 4.386305, 8.788737], [6.088984, 2.636861, 7.483429], [6.101665, 6.141443, 7.530583], [-0.090436, 4.405564, 6.295913], [-0.185356, 7.959531, 6.289006], [6.098057, 6.130401, 5.047463], [6.08449, 2.605605, 5.13769]]}}, {"cell": "(10-13) twin boundary with one La", "site": "in place of one Co, 0.2 Å from site 1, with like sites only 2.33 Å apart, 11 neighbours at 2.47–2.78 Å and the next at 3.29", "energy_from_the_grain_eV": -0.343, "dft_version": "0.2.0", "k_mesh": [5, 4, 2], "energy_eV": -493754.40627941873, "stress_GPa": [[-2.4284, -0.0667, 0.022], [-0.0667, -3.9571, 0.0346], [0.022, 0.0346, -4.3177]], "total_site_moment_bohr_magnetons": 178.65, "start_made_by": "relaxation in the learned potential PET-OMat", "start_angstrom": {"symbols": ["Co", "Co", "Co", "Co", "Co", "Co", "Co", "Co", "Co", "Co", "Co", "Co", "Co", "Co", "Co", "Co", "Co", "Co", "Co", "Co", "Co", "Co", "Co", "Co", "Co", "Co", "Co", "Co", "Co", "Co", "Co", "Co", "Co", "Co", "Co", "Co", "Co", "Co", "Co", "Co", "Co", "Co", "Co", "Co", "Co", "Co", "Co", "Co", "Co", "Co", "Co", "Co", "Co", "Co", "Co", "Co", "Co", "Co", "Co", "Co", "Co", "Co", "Co", "La", "Co", "Co", "Co", "Co", "Co", "Co", "Co", "Co", "Co", "Co", "Co", "Co", "Co", "Co", "Co", "Co", "Co", "Co", "Co", "Co", "Co", "Co", "Co", "Co", "Co", "Co", "Co", "Co", "Co", "Co", "Co", "Co"], "cell": [[7.4136, 0.0, 0.0], [-1.2356, 7.573413, 0.0], [-1.215007, 3.408036, 18.323157]], "positions": [[-0.067056, 6.667191, 14.481296], [2.403333, 10.203715, 14.248802], [1.168898, 8.504508, 15.609846], [-0.068137, 4.407037, 15.414335], [2.404584, 10.311315, 16.711174], [1.168313, 6.218196, 16.541333], [-0.069574, 4.543759, 17.845935], [-0.069523, 8.032614, 17.652172], [2.375037, 2.951529, 0.640773], [2.385089, 6.437216, 0.455725], [1.143398, 4.76477, 1.749229], [-0.08591, 0.691763, 1.605664], [2.384726, 6.580574, 2.888678], [1.166414, 2.493839, 2.734287], [-0.083439, 0.7801, 4.083011], [2.343495, 4.395889, 3.800413], [3.642207, 8.371334, 13.222993], [1.16405, 4.846795, 13.310428], [-0.07355, 2.978481, 12.076628], [-0.075014, 6.568228, 12.075241], [1.149386, 4.828094, 10.875909], [1.142401, 8.344343, 10.898527], [2.391381, 6.655341, 9.677704], [1.157893, 2.606578, 9.907279], [1.153102, 8.413379, 8.463253], [-0.08534, 4.380685, 8.733734], [1.176073, 2.69338, 7.4783], [1.110371, 6.176917, 7.576986], [2.325187, 4.55421, 6.392543], [2.39598, 7.750242, 6.374517], [1.132369, 6.129882, 5.032107], [1.029326, 2.657459, 5.121003], [2.404346, 6.665306, 14.481819], [4.876557, 10.202845, 14.24746], [3.638656, 8.503885, 15.611058], [2.402319, 4.405192, 15.413604], [4.875296, 10.309595, 16.707716], [3.640105, 6.217001, 16.541321], [2.405169, 4.544085, 17.844078], [2.404475, 8.031556, 17.657268], [4.865186, 2.9497, 0.639901], [4.858218, 6.438687, 0.455534], [3.622745, 4.755519, 1.771446], [2.381474, 0.671271, 1.578792], [4.86921, 6.571678, 2.881539], [3.621181, 2.483076, 2.626675], [2.306751, 0.687893, 3.999411], [4.904745, 4.397037, 3.803718], [-1.300453, 8.374059, 13.212832], [3.637451, 4.847224, 13.312952], [2.389598, 2.989699, 12.099076], [2.394457, 6.567532, 12.076565], [3.632133, 4.845798, 10.885711], [3.631511, 8.348632, 10.908448], [4.868106, 6.656477, 9.675634], [3.629512, 2.609653, 10.013612], [3.63188, 8.411289, 8.464224], [2.367621, 4.437469, 8.796322], [3.632284, 2.759633, 7.761186], [3.655062, 6.163449, 7.581382], [4.939663, 4.545644, 6.387203], [4.84084, 8.025071, 6.277486], [3.634387, 6.063161, 5.037527], [3.620836, 2.461756, 5.32578], [4.877589, 6.665835, 14.482808], [-0.070299, 10.202911, 14.247678], [-1.302624, 8.5042, 15.605676], [4.875165, 4.406278, 15.415013], [-0.067127, 10.311077, 16.71068], [-1.302438, 6.219248, 16.547875], [4.879806, 4.54107, 17.848246], [4.87737, 8.031341, 17.651114], [-0.086663, 2.946868, 0.665598], [-0.09199, 6.443323, 0.452325], [6.096937, 4.755009, 1.745756], [4.857836, 0.670116, 1.583636], [-0.095301, 6.566878, 2.880731], [6.069098, 2.485746, 2.73935], [4.934758, 0.66115, 4.021047], [-0.091874, 4.368871, 3.830722], [1.171622, 8.373744, 13.218132], [6.110328, 4.846392, 13.311806], [4.87627, 2.989936, 12.101062], [4.874623, 6.567959, 12.077418], [6.109434, 4.825581, 10.878849], [-1.311923, 8.353873, 10.888911], [-0.086349, 6.628812, 9.668984], [6.098605, 2.601348, 9.909195], [-1.312488, 8.439642, 8.458659], [4.898699, 4.438377, 8.793077], [6.084074, 2.681376, 7.476457], [6.113245, 6.2335, 7.532954], [-0.087468, 4.458674, 6.30118], [-0.067563, 8.049321, 6.277361], [6.101639, 6.178206, 5.046793], [6.214958, 2.644069, 5.124078]]}, "relaxed_by_dft_angstrom": {"symbols": ["Co", "Co", "Co", "Co", "Co", "Co", "Co", "Co", "Co", "Co", "Co", "Co", "Co", "Co", "Co", "Co", "Co", "Co", "Co", "Co", "Co", "Co", "Co", "Co", "Co", "Co", "Co", "Co", "Co", "Co", "Co", "Co", "Co", "Co", "Co", "Co", "Co", "Co", "Co", "Co", "Co", "Co", "Co", "Co", "Co", "Co", "Co", "Co", "Co", "Co", "Co", "Co", "Co", "Co", "Co", "Co", "Co", "Co", "Co", "Co", "Co", "Co", "Co", "La", "Co", "Co", "Co", "Co", "Co", "Co", "Co", "Co", "Co", "Co", "Co", "Co", "Co", "Co", "Co", "Co", "Co", "Co", "Co", "Co", "Co", "Co", "Co", "Co", "Co", "Co", "Co", "Co", "Co", "Co", "Co", "Co"], "cell": [[7.4136, 0.0, 0.0], [-1.2356, 7.573413, 0.0], [-1.215007, 3.408036, 18.323157]], "positions": [[-0.067042, 6.663631, 14.484306], [2.403722, 10.19916, 14.242385], [1.169078, 8.497678, 15.609134], [-0.068422, 4.40388, 15.410563], [2.405975, 10.304451, 16.710525], [1.170494, 6.213425, 16.53603], [-0.069617, 4.538322, 17.846956], [-0.069616, 8.034978, 17.644531], [2.370791, 2.941983, 0.640043], [2.38452, 6.438268, 0.445172], [1.144022, 4.759898, 1.748601], [-0.085584, 0.700477, 1.606651], [2.385185, 6.56903, 2.886729], [1.174685, 2.499607, 2.73696], [-0.079289, 0.788603, 4.090466], [2.338983, 4.399076, 3.793727], [3.644408, 8.364519, 13.219095], [1.164684, 4.84517, 13.309956], [-0.073302, 2.976945, 12.083147], [-0.075897, 6.571644, 12.07887], [1.14848, 4.825984, 10.879403], [1.137275, 8.33828, 10.890389], [2.391946, 6.653979, 9.665795], [1.156547, 2.611435, 9.927761], [1.154892, 8.430182, 8.443753], [-0.089776, 4.37932, 8.743448], [1.161099, 2.699898, 7.480161], [1.090477, 6.18701, 7.587924], [2.315563, 4.569415, 6.403189], [2.398282, 7.703786, 6.384447], [1.122624, 6.156817, 5.026416], [1.027052, 2.677282, 5.130657], [2.405224, 6.659555, 14.479177], [4.874326, 10.19822, 14.245171], [3.637605, 8.496385, 15.609288], [2.402942, 4.398241, 15.408496], [4.876794, 10.304998, 16.706593], [3.637789, 6.212865, 16.53459], [2.405465, 4.540975, 17.848703], [2.405003, 8.026274, 17.655478], [4.871622, 2.940611, 0.637411], [4.860594, 6.439799, 0.452923], [3.621278, 4.745529, 1.778145], [2.380715, 0.662473, 1.587596], [4.8739, 6.565896, 2.886652], [3.622037, 2.492283, 2.60468], [2.306486, 0.695139, 4.010271], [4.910308, 4.401874, 3.790881], [-1.300613, 8.370866, 13.212207], [3.63839, 4.840445, 13.312555], [2.389373, 2.990556, 12.099327], [2.392636, 6.567763, 12.068106], [3.630928, 4.845253, 10.880604], [3.628548, 8.340359, 10.899266], [4.865456, 6.656002, 9.66798], [3.626449, 2.610269, 10.031801], [3.632776, 8.428402, 8.443846], [2.365192, 4.43019, 8.806809], [3.634878, 2.794912, 7.766835], [3.664015, 6.169655, 7.596725], [4.949293, 4.550627, 6.39314], [4.853268, 8.017977, 6.276804], [3.634294, 6.070891, 5.025666], [3.622828, 2.471743, 5.314147], [4.877576, 6.661993, 14.483099], [-0.06869, 10.198391, 14.244684], [-1.302103, 8.500906, 15.60149], [4.874404, 4.403462, 15.408048], [-0.067729, 10.307813, 16.710895], [-1.303287, 6.211283, 16.550853], [4.880304, 4.533528, 17.848038], [4.876906, 8.035984, 17.639765], [-0.086651, 2.945268, 0.656644], [-0.093113, 6.442621, 0.455161], [6.099431, 4.745077, 1.744113], [4.859923, 0.662304, 1.58692], [-0.096914, 6.561063, 2.881055], [6.059739, 2.483933, 2.744964], [4.939024, 0.66435, 4.032462], [-0.092828, 4.374445, 3.832224], [1.173223, 8.368981, 13.215862], [6.112555, 4.844081, 13.310507], [4.878033, 2.988918, 12.101581], [4.876563, 6.566541, 12.074823], [6.1079, 4.823715, 10.886198], [-1.314752, 8.354316, 10.891879], [-0.08833, 6.627188, 9.668056], [6.094231, 2.606732, 9.929055], [-1.312861, 8.447212, 8.465061], [4.901714, 4.431164, 8.805176], [6.10696, 2.679337, 7.470584], [6.114592, 6.24713, 7.531505], [-0.087785, 4.471788, 6.309643], [-0.079809, 8.049962, 6.27708], [6.098452, 6.195875, 5.043754], [6.226028, 2.654447, 5.130038]]}}, {"cell": "(10-13) twin boundary with one La", "site": "in place of one Co, 0.2 Å from site 1, with like sites only 2.33 Å apart, 11 neighbours at 2.46–2.76 Å and the next at 3.29", "energy_from_the_grain_eV": -0.31, "dft_version": "0.2.0", "k_mesh": [5, 4, 2], "energy_eV": -493754.367569604, "stress_GPa": [[-2.3063, -0.0558, 0.0414], [-0.0558, -3.8412, 0.9608], [0.0414, 0.9608, -4.4117]], "total_site_moment_bohr_magnetons": 178.54, "start_made_by": "relaxation in the learned potential PET-OMat", "start_angstrom": {"symbols": ["Co", "Co", "Co", "Co", "Co", "Co", "Co", "Co", "Co", "Co", "Co", "Co", "Co", "Co", "Co", "Co", "Co", "Co", "Co", "Co", "Co", "Co", "Co", "Co", "Co", "Co", "Co", "Co", "Co", "Co", "Co", "Co", "Co", "Co", "Co", "Co", "Co", "Co", "Co", "Co", "Co", "Co", "Co", "Co", "Co", "Co", "Co", "Co", "Co", "Co", "Co", "Co", "Co", "Co", "Co", "Co", "Co", "Co", "Co", "Co", "Co", "Co", "Co", "Co", "Co", "Co", "Co", "Co", "Co", "Co", "Co", "Co", "Co", "Co", "Co", "Co", "Co", "Co", "Co", "Co", "Co", "Co", "Co", "Co", "Co", "Co", "Co", "Co", "Co", "Co", "La", "Co", "Co", "Co", "Co", "Co"], "cell": [[7.4136, 0.0, 0.0], [-1.2356, 7.573413, 0.0], [-1.215007, 3.408036, 18.323157]], "positions": [[-0.064381, 6.660825, 14.496085], [2.399945, 10.197297, 14.262702], [1.168884, 8.505459, 15.619149], [-0.067644, 4.407982, 15.429862], [2.403877, 10.320067, 16.724424], [1.168979, 6.227818, 16.562508], [-0.063143, 4.557221, 17.863391], [-0.063768, 8.049587, 17.667479], [2.385236, 2.967936, 0.672487], [2.381984, 6.463836, 0.470036], [1.158246, 4.789105, 1.769123], [-0.080663, 0.69622, 1.606943], [2.379144, 6.606003, 2.907463], [1.148441, 2.504589, 2.733135], [-0.07996, 0.80096, 4.097649], [2.377922, 4.337597, 3.862694], [3.64329, 8.359072, 13.244162], [1.167422, 4.833623, 13.327951], [-0.066635, 2.96718, 12.11453], [-0.067442, 6.548516, 12.090851], [1.164111, 4.790011, 10.901798], [1.155858, 8.339603, 10.901771], [2.383008, 6.589476, 9.694479], [1.133541, 2.578113, 9.894888], [1.158166, 8.384444, 8.481617], [-0.029859, 4.44153, 8.801771], [1.279711, 2.675032, 7.499368], [1.163086, 6.197744, 7.523277], [2.383642, 4.457338, 6.295448], [2.404488, 8.050033, 6.297667], [1.166892, 6.209735, 5.03848], [1.133947, 2.644773, 5.149116], [2.403191, 6.661901, 14.49691], [4.874685, 10.197983, 14.266514], [3.639124, 8.50719, 15.626288], [2.402944, 4.408704, 15.430349], [4.875787, 10.320196, 16.72711], [3.639526, 6.226228, 16.557272], [2.403933, 4.557469, 17.863175], [2.401206, 8.04998, 17.669547], [4.844357, 2.975781, 0.653644], [4.85272, 6.461299, 0.470836], [3.610831, 4.79177, 1.772688], [2.387533, 0.706028, 1.620214], [4.856862, 6.621148, 2.901335], [3.621218, 2.508847, 2.7355], [2.387519, 0.830116, 4.108019], [4.837134, 4.381586, 3.806442], [-1.300969, 8.358243, 13.240145], [3.635256, 4.834618, 13.327739], [2.39768, 2.959452, 12.082469], [2.393318, 6.548743, 12.091176], [3.623588, 4.801348, 10.897633], [3.620162, 8.324458, 10.933292], [4.860785, 6.61414, 9.689183], [3.645678, 2.586909, 9.901704], [3.540304, 8.286093, 8.555147], [2.387064, 4.409348, 8.764655], [3.511975, 2.691039, 7.507134], [3.611154, 6.147498, 7.536426], [4.794619, 4.548454, 6.204674], [4.865231, 7.772837, 6.195803], [3.580934, 6.155718, 4.995799], [3.636904, 2.655066, 5.150287], [4.876267, 6.658635, 14.498074], [-0.065021, 10.19657, 14.261461], [-1.302398, 8.506907, 15.62444], [4.874301, 4.406504, 15.43096], [-0.066082, 10.31865, 16.721627], [-1.301806, 6.225461, 16.556789], [4.875797, 4.56083, 17.865915], [4.875997, 8.046129, 17.668788], [-0.074379, 2.975507, 0.65186], [-0.082088, 6.461746, 0.469401], [6.09434, 4.802571, 1.761912], [4.848583, 0.695261, 1.61185], [-0.078392, 6.623709, 2.902107], [6.093361, 2.500118, 2.639846], [4.852531, 0.804538, 4.097591], [-0.058772, 4.384448, 3.809733], [1.170529, 8.363405, 13.224112], [6.108647, 4.833988, 13.324907], [4.860053, 2.970107, 12.114494], [4.867008, 6.547601, 12.092069], [6.102463, 4.812083, 10.882401], [-1.314554, 8.321514, 10.926634], [-0.068741, 6.599286, 9.693687], [6.099428, 2.593976, 10.049675], [-1.229187, 8.257276, 8.533034], [4.822729, 4.443102, 8.807376], [6.101174, 2.503137, 7.330035], [6.105554, 6.082013, 7.5311], [-0.002449, 4.543649, 6.211608], [-0.103605, 8.025101, 6.295672], [6.120009, 6.142823, 4.992657], [6.09486, 2.705424, 4.887045]]}, "relaxed_by_dft_angstrom": {"symbols": ["Co", "Co", "Co", "Co", "Co", "Co", "Co", "Co", "Co", "Co", "Co", "Co", "Co", "Co", "Co", "Co", "Co", "Co", "Co", "Co", "Co", "Co", "Co", "Co", "Co", "Co", "Co", "Co", "Co", "Co", "Co", "Co", "Co", "Co", "Co", "Co", "Co", "Co", "Co", "Co", "Co", "Co", "Co", "Co", "Co", "Co", "Co", "Co", "Co", "Co", "Co", "Co", "Co", "Co", "Co", "Co", "Co", "Co", "Co", "Co", "Co", "Co", "Co", "Co", "Co", "Co", "Co", "Co", "Co", "Co", "Co", "Co", "Co", "Co", "Co", "Co", "Co", "Co", "Co", "Co", "Co", "Co", "Co", "Co", "Co", "Co", "Co", "Co", "Co", "Co", "La", "Co", "Co", "Co", "Co", "Co"], "cell": [[7.4136, 0.0, 0.0], [-1.2356, 7.573413, 0.0], [-1.215007, 3.408036, 18.323157]], "positions": [[-0.063116, 6.657971, 14.493012], [2.400606, 10.193202, 14.263856], [1.168948, 8.504801, 15.60859], [-0.069036, 4.406821, 15.429452], [2.405241, 10.319771, 16.720438], [1.168569, 6.226967, 16.565002], [-0.062893, 4.557374, 17.8611], [-0.062935, 8.052651, 17.664005], [2.384568, 2.96651, 0.668513], [2.382451, 6.469065, 0.468655], [1.159314, 4.794684, 1.762138], [-0.077603, 0.691582, 1.610534], [2.37962, 6.611826, 2.906398], [1.145553, 2.514643, 2.725872], [-0.08129, 0.826407, 4.11555], [2.375893, 4.340084, 3.856094], [3.645239, 8.346426, 13.252837], [1.169524, 4.828437, 13.330874], [-0.063607, 2.957983, 12.115251], [-0.064249, 6.537948, 12.087698], [1.165183, 4.763325, 10.90979], [1.150638, 8.336755, 10.881944], [2.384034, 6.570405, 9.694191], [1.122343, 2.573236, 9.896314], [1.163612, 8.392813, 8.465889], [-0.035498, 4.43974, 8.81692], [1.285915, 2.680848, 7.494534], [1.158527, 6.211346, 7.529191], [2.38354, 4.470955, 6.294056], [2.392576, 8.053817, 6.298231], [1.169132, 6.222354, 5.042546], [1.158951, 2.646811, 5.155735], [2.402654, 6.658384, 14.493087], [4.875367, 10.191542, 14.268881], [3.63934, 8.504763, 15.626781], [2.403344, 4.405874, 15.435368], [4.876235, 10.31579, 16.732634], [3.639824, 6.225125, 16.554677], [2.404916, 4.558726, 17.861391], [2.400352, 8.051947, 17.668569], [4.84271, 2.983232, 0.652904], [4.852533, 6.460924, 0.475672], [3.610013, 4.795794, 1.769711], [2.387331, 0.7149, 1.618823], [4.857716, 6.627006, 2.910786], [3.623536, 2.518086, 2.724702], [2.387108, 0.839723, 4.105158], [4.835205, 4.376553, 3.800556], [-1.299216, 8.348662, 13.242867], [3.634079, 4.829211, 13.330322], [2.39767, 2.956206, 12.088182], [2.387485, 6.539747, 12.088353], [3.623199, 4.785077, 10.904821], [3.611867, 8.313769, 10.936239], [4.856413, 6.604171, 9.697456], [3.65186, 2.590583, 9.907912], [3.538953, 8.294663, 8.556264], [2.381386, 4.413081, 8.761507], [3.51227, 2.71101, 7.50228], [3.600644, 6.180539, 7.543044], [4.782655, 4.568293, 6.201651], [4.867298, 7.725396, 6.1651], [3.56287, 6.165802, 4.984558], [3.6225, 2.665396, 5.151402], [4.878169, 6.653392, 14.498868], [-0.064788, 10.192341, 14.261744], [-1.302479, 8.503465, 15.621958], [4.874872, 4.401909, 15.435472], [-0.066254, 10.319226, 16.717752], [-1.301942, 6.223815, 16.556616], [4.876054, 4.562722, 17.872443], [4.876616, 8.044531, 17.668113], [-0.071386, 2.981391, 0.652166], [-0.081416, 6.460214, 0.474827], [6.094437, 4.804487, 1.770746], [4.844763, 0.692646, 1.615756], [-0.079688, 6.629535, 2.910448], [6.093059, 2.494741, 2.630451], [4.85663, 0.82793, 4.117058], [-0.052666, 4.378294, 3.80351], [1.172856, 8.361036, 13.209842], [6.110198, 4.82489, 13.323722], [4.857482, 2.960095, 12.117786], [4.866686, 6.536135, 12.098452], [6.099708, 4.788038, 10.881924], [-1.310509, 8.307061, 10.927801], [-0.061805, 6.579532, 9.685577], [6.09639, 2.581357, 10.063779], [-1.222437, 8.25916, 8.533367], [4.82346, 4.447954, 8.816366], [6.099146, 2.500312, 7.325808], [6.106058, 6.096874, 7.54165], [0.007403, 4.548738, 6.212138], [-0.091137, 8.019466, 6.295177], [6.130177, 6.149233, 4.978911], [6.097215, 2.752936, 4.88318]]}}, {"cell": "clean Σ7(0001) twist boundary", "dft_version": "0.2.0", "k_mesh": [5, 5, 2], "energy_eV": -431046.17620130535, "stress_GPa": [[-1.3442, -0.006, 0.0108], [-0.006, -1.329, -0.0313], [0.0108, -0.0313, -3.2466]], "total_site_moment_bohr_magnetons": 160.09, "start_made_by": "relaxation in the learned potential PET-OMat", "start_angstrom": {"symbols": ["Co", "Co", "Co", "Co", "Co", "Co", "Co", "Co", "Co", "Co", "Co", "Co", "Co", "Co", "Co", "Co", "Co", "Co", "Co", "Co", "Co", "Co", "Co", "Co", "Co", "Co", "Co", "Co", "Co", "Co", "Co", "Co", "Co", "Co", "Co", "Co", "Co", "Co", "Co", "Co", "Co", "Co", "Co", "Co", "Co", "Co", "Co", "Co", "Co", "Co", "Co", "Co", "Co", "Co", "Co", "Co", "Co", "Co", "Co", "Co", "Co", "Co", "Co", "Co", "Co", "Co", "Co", "Co", "Co", "Co", "Co", "Co", "Co", "Co", "Co", "Co", "Co", "Co", "Co", "Co", "Co", "Co", "Co", "Co"], "cell": [[6.178, 2.140122, 0.0], [1.2356, 6.420366, 0.0], [1.2356, -3.56687, 24.167073]], "positions": [[3.109958, 3.232717, 21.205928], [8.099019, 4.728176, 19.216501], [3.102737, -1.06841, 21.168282], [1.842533, -1.735277, 19.167559], [4.30839, 1.082923, 21.205928], [3.066512, 0.329176, 19.167559], [5.570951, 3.195693, 21.205928], [4.329766, 2.503778, 19.193029], [5.565366, -1.063092, 21.180393], [5.607125, 4.547676, 19.216501], [6.792076, 1.072266, 21.168282], [5.461155, 0.375604, 19.216501], [8.036886, 3.227232, 21.168282], [6.844653, 2.497068, 19.167559], [0.62075, 0.366037, 1.018913], [8.038783, 4.641519, 23.182431], [1.853599, 2.504658, 1.017459], [1.856845, -1.771724, 23.183884], [3.093213, 4.64079, 1.018913], [3.09092, 0.359794, 23.183884], [4.332936, 6.784751, 1.018913], [4.329766, 2.503778, 23.198662], [4.329766, 2.503778, 1.002681], [4.326596, -1.777195, 23.182431], [5.568612, 4.647761, 1.017459], [5.56632, 0.366766, 23.182431], [6.802687, 6.77928, 1.017459], [6.805933, 2.502897, 23.183884], [0.560513, 0.27938, 4.984842], [5.549575, 1.774838, 2.995415], [1.814879, 2.510487, 5.033784], [0.622646, 1.780323, 3.033061], [3.198378, 4.631952, 4.984842], [1.867456, 3.935289, 3.033061], [3.052408, 0.459879, 4.984842], [3.094166, 6.070648, 3.02095], [4.329766, 2.503778, 5.008314], [3.088582, 1.811862, 2.995415], [5.593021, 4.678379, 5.033784], [4.351142, 3.924633, 2.995415], [6.816999, 6.742833, 5.033784], [5.556796, 6.075965, 3.033061], [1.35106, -1.677017, 15.078952], [6.196111, 0.234161, 17.068379], [4.862754, 3.838095, 15.116598], [3.460077, 3.582513, 17.117321], [7.140845, 2.893567, 15.078952], [5.698824, 2.717583, 17.117321], [3.261794, -0.125582, 15.078952], [1.858566, -0.349718, 17.091851], [6.800966, 5.357274, 15.104486], [4.126539, -1.165478, 17.068379], [2.90772, 2.2982, 15.116598], [7.609048, 4.162406, 17.068379], [5.218825, 1.375039, 15.116598], [3.830398, 1.211237, 17.117321], [2.564355, 4.742569, 11.098894], [6.095178, 0.264987, 13.102449], [4.855951, 3.824851, 11.100347], [3.448776, 3.620003, 13.100996], [7.151322, 2.913273, 11.098894], [5.736941, 2.708625, 13.100996], [3.273622, -0.144509, 11.098894], [1.858566, -0.349718, 13.086218], [6.800966, 5.357274, 11.115126], [5.38591, 5.152064, 13.102449], [2.922591, 2.298931, 11.100347], [1.508211, 2.094282, 13.102449], [5.210756, 1.387552, 11.100347], [3.803581, 1.182705, 13.100996], [2.463421, 4.773394, 7.132964], [7.308473, 6.684573, 9.122391], [4.829134, 3.796319, 7.084023], [3.440708, 3.632517, 9.084745], [1.050484, 0.84515, 7.132964], [5.751812, 2.709356, 9.084745], [4.532993, 6.173033, 7.132964], [1.858566, -0.349718, 9.096857], [6.800966, 5.357274, 7.109492], [5.397738, 5.133138, 9.122391], [2.960709, 2.289972, 7.084023], [1.518688, 2.113989, 9.122391], [5.199456, 1.425042, 7.084023], [3.796779, 1.169461, 9.084745]]}, "relaxed_by_dft_angstrom": {"symbols": ["Co", "Co", "Co", "Co", "Co", "Co", "Co", "Co", "Co", "Co", "Co", "Co", "Co", "Co", "Co", "Co", "Co", "Co", "Co", "Co", "Co", "Co", "Co", "Co", "Co", "Co", "Co", "Co", "Co", "Co", "Co", "Co", "Co", "Co", "Co", "Co", "Co", "Co", "Co", "Co", "Co", "Co", "Co", "Co", "Co", "Co", "Co", "Co", "Co", "Co", "Co", "Co", "Co", "Co", "Co", "Co", "Co", "Co", "Co", "Co", "Co", "Co", "Co", "Co", "Co", "Co", "Co", "Co", "Co", "Co", "Co", "Co", "Co", "Co", "Co", "Co", "Co", "Co", "Co", "Co", "Co", "Co", "Co", "Co"], "cell": [[6.178, 2.140122, 0.0], [1.2356, 6.420366, 0.0], [1.2356, -3.56687, 24.167073]], "positions": [[3.113488, 3.237392, 21.178122], [8.104955, 4.732617, 19.207993], [3.109112, -1.064983, 21.14821], [1.845696, -1.74068, 19.164713], [4.302576, 1.083643, 21.178122], [3.06961, 0.334617, 19.164713], [5.573234, 3.190298, 21.178122], [4.329766, 2.503778, 19.206269], [5.565366, -1.063092, 21.175832], [5.608003, 4.540315, 19.207993], [6.791856, 1.065032, 21.14821], [5.454341, 0.378523, 19.207993], [8.030731, 3.231041, 21.14821], [6.838393, 2.497031, 19.164713], [0.619379, 0.366729, 1.002921], [8.040153, 4.640826, 23.198422], [1.853692, 2.502887, 0.995248], [1.855358, -1.77269, 23.206095], [3.093298, 4.639257, 1.002921], [3.0925, 0.358989, 23.206095], [4.334221, 6.785591, 1.002921], [4.329766, 2.503778, 23.218346], [4.329766, 2.503778, 0.982997], [4.325311, -1.778036, 23.198422], [5.567032, 4.648567, 0.995248], [5.566234, 0.368299, 23.198422], [6.804175, 6.780246, 0.995248], [6.805841, 2.504668, 23.206095], [0.554578, 0.274939, 4.99335], [5.546044, 1.770163, 3.023222], [1.821139, 2.510525, 5.03663], [0.628802, 1.776515, 3.053133], [3.205192, 4.629032, 4.99335], [1.867677, 3.942524, 3.053133], [3.051529, 0.467241, 4.99335], [3.094166, 6.070648, 3.025511], [4.329766, 2.503778, 4.995074], [3.086298, 1.817257, 3.023222], [5.589923, 4.672939, 5.03663], [4.356956, 3.923913, 3.023222], [6.813837, 6.748235, 5.03663], [5.55042, 6.072539, 3.053133], [1.356725, -1.678507, 15.106758], [6.203522, 0.234343, 17.076887], [4.869883, 3.839346, 15.13667], [3.459219, 3.588715, 17.120167], [7.136722, 2.889405, 15.106758], [5.704623, 2.715225, 17.120167], [3.260251, -0.119931, 15.106758], [1.858566, -0.349718, 17.078611], [6.800966, 5.357274, 15.109048], [4.122676, -1.15915, 17.076887], [2.903072, 2.303748, 15.13667], [7.6055, 4.155896, 17.076887], [5.216344, 1.368239, 15.13667], [3.825457, 1.207394, 17.120167], [2.563706, 4.741177, 11.114885], [6.095826, 0.266379, 13.086458], [4.854928, 3.8263, 11.122559], [3.44701, 3.619842, 13.078785], [7.15044, 2.914531, 11.114885], [5.737685, 2.710235, 13.078785], [3.275152, -0.144374, 11.114885], [1.858566, -0.349718, 13.066533], [6.800966, 5.357274, 11.13481], [5.384381, 5.15193, 13.086458], [2.921848, 2.29732, 11.122559], [1.509092, 2.093025, 13.086458], [5.212523, 1.387713, 11.122559], [3.804604, 1.181256, 13.078785], [2.45601, 4.773212, 7.124457], [7.302807, 6.686062, 9.094585], [4.834076, 3.800162, 7.081176], [3.443188, 3.639317, 9.064674], [1.054032, 0.851659, 7.124457], [5.756461, 2.703808, 9.064674], [4.536856, 6.166706, 7.124457], [1.858566, -0.349718, 9.092295], [6.800966, 5.357274, 7.122733], [5.399281, 5.127486, 9.094585], [2.95491, 2.292331, 7.081176], [1.52281, 2.118151, 9.094585], [5.200313, 1.418841, 7.081176], [3.78965, 1.168209, 9.064674]]}}, {"cell": "Σ7(0001) twist boundary with one La", "site": "in place of one Co, 0.4 Å from site 1, with like sites only 2.26 Å apart, 10 neighbours at 2.41–2.76 Å and the next at 3.16, -0.2 µB", "energy_from_the_grain_eV": -0.679, "dft_version": "0.2.0", "k_mesh": [5, 5, 2], "energy_eV": -432176.8059643691, "stress_GPa": [[-4.9459, 0.0018, 0.0199], [0.0018, -4.935, 0.0058], [0.0199, 0.0058, -6.7041]], "total_site_moment_bohr_magnetons": 155.53, "start_made_by": "relaxation in the learned potential PET-OMat", "start_angstrom": {"symbols": ["Co", "Co", "Co", "Co", "Co", "Co", "Co", "Co", "Co", "Co", "Co", "Co", "Co", "Co", "Co", "Co", "Co", "Co", "Co", "Co", "Co", "Co", "Co", "Co", "Co", "Co", "Co", "Co", "La", "Co", "Co", "Co", "Co", "Co", "Co", "Co", "Co", "Co", "Co", "Co", "Co", "Co", "Co", "Co", "Co", "Co", "Co", "Co", "Co", "Co", "Co", "Co", "Co", "Co", "Co", "Co", "Co", "Co", "Co", "Co", "Co", "Co", "Co", "Co", "Co", "Co", "Co", "Co", "Co", "Co", "Co", "Co", "Co", "Co", "Co", "Co", "Co", "Co", "Co", "Co", "Co", "Co", "Co", "Co"], "cell": [[6.178, 2.140122, 0.0], [1.2356, 6.420366, 0.0], [1.2356, -3.56687, 24.167073]], "positions": [[3.276506, 3.426429, 21.152788], [8.238911, 4.888554, 19.159091], [3.292212, -0.876024, 21.141593], [2.062578, -1.610312, 19.164755], [4.478176, 1.281698, 21.133859], [3.20484, 0.489898, 19.203283], [5.739152, 3.401815, 21.124959], [4.468937, 2.70582, 19.18084], [5.755898, -0.83687, 21.157107], [5.853246, 4.821356, 19.197619], [6.995804, 1.275343, 21.132693], [5.700398, 0.674768, 19.197619], [8.200275, 3.439164, 21.132693], [6.973512, 2.70834, 19.155317], [0.800404, 0.568951, 0.960746], [8.216889, 4.847112, 23.166882], [2.045017, 2.717787, 0.930812], [2.035212, -1.572604, 23.173101], [3.278964, 4.834844, 0.937031], [3.271608, 0.566603, 23.156457], [4.521961, 7.001882, 0.933916], [4.509107, 2.708855, 23.170574], [4.495122, 2.709332, 0.933339], [4.5095, -1.574829, 23.150238], [5.72579, 4.85358, 0.927697], [5.744824, 0.572769, 23.150238], [6.985965, 6.972903, 0.927697], [6.979682, 2.710151, 23.157029], [0.79584, 0.563817, 5.152704], [5.680271, 1.954109, 2.896236], [2.067504, 2.85076, 5.004626], [0.806747, 2.061594, 2.888501], [3.391125, 4.753745, 5.010291], [2.060886, 4.193987, 2.994374], [3.417234, 0.624493, 5.008159], [3.334531, 6.241079, 2.872987], [4.373372, 2.657882, 4.988542], [3.214341, 1.994762, 3.002109], [5.626185, 4.944318, 5.002494], [4.547449, 4.088428, 3.002109], [6.946363, 6.843897, 5.002494], [5.737798, 6.271824, 2.97186], [1.173621, -1.870419, 15.159062], [5.963404, -0.045663, 17.086582], [4.693147, 3.611106, 15.151329], [3.272121, 3.427959, 17.127878], [6.975653, 2.704219, 15.129134], [5.609624, 2.484871, 17.118161], [3.092322, -0.318333, 15.149688], [1.681269, -0.512776, 17.102077], [6.606434, 5.139512, 15.126441], [3.866974, -1.441921, 17.086582], [2.724703, 2.109524, 15.151329], [7.472682, 4.004053, 17.123826], [5.058543, 1.162692, 15.141955], [3.693949, 1.054909, 17.080917], [2.37924, 4.523017, 11.17589], [5.92436, 0.057497, 13.132928], [4.673421, 3.645312, 11.182111], [3.27121, 3.421594, 13.124167], [6.978893, 2.709638, 11.176952], [5.565193, 2.507952, 13.110026], [3.108943, -0.347293, 11.180577], [1.684408, -0.556429, 13.112553], [6.619964, 5.162966, 11.18427], [5.209339, 4.948962, 13.132928], [2.763848, 2.095384, 11.182111], [1.335348, 1.893729, 13.116246], [5.035713, 1.169645, 11.186798], [3.627766, 0.978372, 13.126708], [2.342375, 4.522795, 7.123808], [7.137142, 6.508171, 9.113496], [4.6932, 3.67449, 7.129472], [3.275456, 3.428556, 9.108145], [0.805324, 0.574768, 7.510933], [5.503905, 2.493516, 9.209072], [4.322334, 6.007663, 7.119727], [1.723307, -0.60925, 9.224585], [6.683284, 5.171187, 7.141476], [5.246827, 4.942631, 9.113496], [2.775083, 2.074004, 7.129472], [1.364883, 1.959247, 9.201338], [4.996022, 1.214006, 7.125391], [3.601702, 0.949169, 9.12123]]}, "relaxed_by_dft_angstrom": {"symbols": ["Co", "Co", "Co", "Co", "Co", "Co", "Co", "Co", "Co", "Co", "Co", "Co", "Co", "Co", "Co", "Co", "Co", "Co", "Co", "Co", "Co", "Co", "Co", "Co", "Co", "Co", "Co", "Co", "La", "Co", "Co", "Co", "Co", "Co", "Co", "Co", "Co", "Co", "Co", "Co", "Co", "Co", "Co", "Co", "Co", "Co", "Co", "Co", "Co", "Co", "Co", "Co", "Co", "Co", "Co", "Co", "Co", "Co", "Co", "Co", "Co", "Co", "Co", "Co", "Co", "Co", "Co", "Co", "Co", "Co", "Co", "Co", "Co", "Co", "Co", "Co", "Co", "Co", "Co", "Co", "Co", "Co", "Co", "Co"], "cell": [[6.178, 2.140122, 0.0], [1.2356, 6.420366, 0.0], [1.2356, -3.56687, 24.167073]], "positions": [[3.271111, 3.420326, 21.158072], [8.242987, 4.885196, 19.15456], [3.285598, -0.877154, 21.154351], [2.053909, -1.617267, 19.151352], [4.485762, 1.275314, 21.156018], [3.201552, 0.475394, 19.197275], [5.729087, 3.400109, 21.142969], [4.458993, 2.711342, 19.155566], [5.749273, -0.840884, 21.154107], [5.856239, 4.828879, 19.196661], [7.001803, 1.277923, 21.141555], [5.69891, 0.672571, 19.199128], [8.203696, 3.440615, 21.141943], [6.979507, 2.705637, 19.177074], [0.799676, 0.566787, 0.995876], [8.213917, 4.843664, 23.16533], [2.045136, 2.715535, 0.942084], [2.033122, -1.572753, 23.165452], [3.273932, 4.834114, 0.941064], [3.269378, 0.566718, 23.127193], [4.524675, 7.005176, 0.940829], [4.508514, 2.708127, 23.165278], [4.49416, 2.710448, 0.941339], [4.506409, -1.575274, 23.126988], [5.717928, 4.853106, 0.941251], [5.743569, 0.566958, 23.126994], [6.984475, 6.962458, 0.941624], [6.977959, 2.706045, 23.145048], [0.804724, 0.569903, 5.161942], [5.662295, 1.952012, 2.860775], [2.058198, 2.858372, 5.017648], [0.803599, 2.086476, 2.86157], [3.392723, 4.758141, 5.016496], [2.072279, 4.212827, 2.992057], [3.412272, 0.606595, 4.997497], [3.348867, 6.225935, 2.860257], [4.37209, 2.652491, 5.014423], [3.186091, 1.985909, 2.99279], [5.645032, 4.949926, 4.995074], [4.557043, 4.065145, 2.992323], [6.944888, 6.852835, 4.992778], [5.742336, 6.275017, 2.953426], [1.173261, -1.859631, 15.146309], [5.955045, -0.048485, 17.085352], [4.691798, 3.605625, 15.147928], [3.275418, 3.422814, 17.108064], [6.980809, 2.710776, 15.123971], [5.614019, 2.495778, 17.130551], [3.098441, -0.319397, 15.13106], [1.673863, -0.504998, 17.126452], [6.605525, 5.14349, 15.132799], [3.869891, -1.43919, 17.083047], [2.723581, 2.105723, 15.147405], [7.477547, 4.001391, 17.127236], [5.063675, 1.16836, 15.13312], [3.706903, 1.059508, 17.084947], [2.375509, 4.521813, 11.169822], [5.924416, 0.058204, 13.145295], [4.675244, 3.652059, 11.169212], [3.274876, 3.423766, 13.135429], [6.980928, 2.710123, 11.159683], [5.563527, 2.512014, 13.113769], [3.105409, -0.333137, 11.181314], [1.683763, -0.558438, 13.113849], [6.612126, 5.155466, 11.180864], [5.212709, 4.951707, 13.145166], [2.772023, 2.09592, 11.169287], [1.340702, 1.896994, 13.113751], [5.047717, 1.167792, 11.180678], [3.628951, 0.981426, 13.145041], [2.344763, 4.526315, 7.123112], [7.139552, 6.524415, 9.124146], [4.694549, 3.670964, 7.124656], [3.273381, 3.422032, 9.087528], [0.801286, 0.566302, 7.570061], [5.47674, 2.494953, 9.229402], [4.320668, 6.007322, 7.118976], [1.73944, -0.625929, 9.229365], [6.687147, 5.175142, 7.118928], [5.262221, 4.94377, 9.124724], [2.778327, 2.064071, 7.127108], [1.368011, 1.976593, 9.229977], [4.988673, 1.220246, 7.117738], [3.596926, 0.938678, 9.125168]]}}], "run_times": ["r²SCAN lattice constants in the DFT code (2 atoms): 114 s on 16 vCPUs (AMD EPYC).", "r²SCAN equation of state in the DFT code (2 atoms): 35 s on 16 vCPUs (AMD EPYC).", "vibrations with the learned potential PET-OMat (96 atoms): 72 s on 16 vCPUs (AMD EPYC).", "search for sites, and vibrations, with the learned potential PET-OMat, 4 runs (80 to 96 atoms): 71 to 214 s each on 16 vCPUs (AMD EPYC, Intel Xeon).", "r²SCAN relaxation, 11 runs (80 to 96 atoms): 153 to 3,548 s each on 60 vCPUs (AMD EPYC).", "search for the boundary's structure with the learned potential PET-OMat, 3 runs (80 to 96 atoms): 78 to 117 s each on 16 vCPUs (Intel Xeon).", "r²SCAN relaxation (84 atoms): 2,105 s on 16 vCPUs (Intel Xeon)."]}